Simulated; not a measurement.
{"material": "Ga in Ag at 900 K", "family": "solutes at the grain boundaries of a chip's metals", "design": {"metal": "Ag", "solute": "Ga", "kelvin": 900}, "subject": "A solute's segregation to high-angle grain boundaries of a metal", "method": "The DFT code: r²SCAN with PAW at 420 eV and Gaussian smearing of 0.2 eV, extrapolated to none, with spin where the host is Ni, and a starting spin on solutes that may keep one. One solute lies in a cube of 108 atoms, or at one of three high-angle boundaries in a periodic bicrystal of 88 to 100. The learned potential PET-OMat (or PET-MAD, for O and F in Ni) picks up to four sites at each, and DFT relaxes them. The boundaries' widths, the harmonic vibrations and the thermal expansion come from such a potential. White and Coghlan's isotherm combines the sites. Each energy is corrected, from DFT's stress, for the strain that the cell would release if the grain could swell or the boundary widen. The boundary's stiffness is the potential's.", "check_against_measurements": {"summary": "Fourteen pairs, eleven in Cu or Ni and one each in Al, Pt and Nb, were compared with tracer diffusion, Auger spectra, microanalysis and boundary energies (among them Divinski and co-workers' on Ag, Bi, Ge and Ni in Cu), whose methods can differ by 0.3 eV, and by 0.9 for Fe in Cu. The change between two solutes, which was tested only in Cu and Ni, was 0.28 eV off, against 0.46 for predicting no change (in Cu alone, 0.27 against 0.34), with 17 of 18 large changes in the right direction, and our values were on average 0.2 eV too strong, and up to 0.5, or 0.7 for Co in Nb, a metal that isn't offered because one of our boundaries in it is unsound. The measured values were about 0.6 of ours, so the error grows with the strength, and none stronger than −1.1 eV was checked outside Fe. In Fe, which isn't offered, ten pairs did worse than predicting no change (0.55 against 0.35). Six more pairs, whose measurements are probably only bounds, came out 0.2 to 0.7 eV stronger than those, and nothing checks a solute in Ag, the deepest site or the added volume. The clean boundaries' energies, which the reports print, failed a check against hot metals (0.92 J/m² in Cu, against 0.63).", "properties": {"free energy of segregation to the boundaries": {"bar": "missed, with an error in a change of 0.28 eV on the fourteen pairs that we picked after seeing the measurements and before calculating, which is just at the bar and beats the 0.46 of predicting no change, and of 0.47 eV, with 12 of 18 large changes in the right direction, under the rules as first written, where predicting no change gives 0.39", "least_change_taken_as_resolved": "0.55 eV"}}, "failed": {"a clean boundary's energy": "an error in a change of 0.60 in the logarithm, against a bar of 0.30 and 0.50 for predicting no change"}}, "limits": "Three ordered boundaries stand for a polycrystal's. The sites fill independently, so solutes neither attract nor repel one another, beyond their own images 7 to 10 Å away. Whether the solute would dissolve or precipitate isn't tested. A site is set aside if the boundary rebuilds around it and stays so without the solute. In the small cell one grain can slide about 1 Å towards a solute. Such sites are kept, and their number is rough. A solute with no preference comes out near −0.05 eV, since the sites that are counted can make several monolayers. A solute with spin starts from one state in each cell, and no lower one is sought. In test cells of non-magnetic metals, of which only Cu's had a grain boundary, other starts lowered none by more than 0.13 eV, except Co in Au (0.7 eV).", "values": [{"property": "volume that one dissolved atom adds", "value": -1.507, "unit": "Å³"}, {"property": "free energy of segregation to the boundaries", "value": -0.215, "unit": "eV"}, {"property": "segregation energy at the deepest site that was calculated", "value": -0.35, "unit": "eV"}], "free_energy_of_segregation_eV_by_kelvin": {"400": -0.219, "500": -0.207, "600": -0.203, "700": -0.204, "800": -0.209, "900": -0.215}, "report": "Ag is fcc here, with a = 4.105 Å and a bulk modulus of 102 GPa.\nIn the grain, Ga (in place of one Ag, 12 neighbours at 2.89 Å and the next at 4.12) changes the volume by -1.51 Å³, or -9% of one Ag atom's. The learned potential PET-OMat relaxed that cell, and r²SCAN's forces on it were too small to ask for a further step.\nThe energy to move one Ga from the grain to each site, without vibrations, so that a negative one attracts it. The learned potential PET-OMat picked and first relaxed these sites, and r²SCAN in the DFT code relaxed them further wherever its forces asked for that. A site's number names a place in that clean boundary, and is the same for every solute in this metal. Its count can take in other sites that are nearly alike.\n  Σ5(210) tilt, clean 0.58 J/m² at 0 K:\n    -0.35 eV, counted as 10.6 sites/nm² (in place of one Ag, 0.2 Å from site 1, with like sites only 2.62 Å apart, 9 neighbours at 2.52–2.93 Å and the next at 3.47)\n    -0.31 eV, counted as 5.3 sites/nm² (interstitial, 11 neighbours at 2.53–3.42 Å and the next at 4.09)\n    -0.01 eV, counted as 21.2 sites/nm² (in place of one Ag, 0.0 Å from site 6, 12 neighbours at 2.68–3.11 Å and the next at 4.03)\n  Σ9(221) tilt, clean 0.45 J/m² at 0 K:\n    -0.10 eV, counted as 7.9 sites/nm² (in place of one Ag, 0.1 Å from site 1, with like sites only 2.90 Å apart, 10 neighbours at 2.63–2.92 Å and the next at 4.02)\n    +0.01 eV, counted as 7.9 sites/nm² (in place of one Ag, 0.1 Å from site 2, with like sites only 2.90 Å apart, 10 neighbours at 2.63–2.91 Å and the next at 3.79)\n    +0.06 eV, counted as 7.9 sites/nm² (in place of one Ag, 0.0 Å from site 7, with like sites only 2.90 Å apart, 11 neighbours at 2.81–2.92 Å and the next at 4.06)\n    +0.17 eV, counted as 7.9 sites/nm² (interstitial, with like sites only 2.89 Å apart, 8 neighbours at 2.46–2.67 Å and the next at 3.58)\n  Σ5(100) twist, clean 0.47 J/m² at 0 K:\n    -0.18 eV, counted as 19.0 sites/nm² (in place of one Ag, 0.2 Å from site 1, with like sites only 2.71 Å apart, 10 neighbours at 2.60–3.19 Å and the next at 3.83)\n    -0.02 eV, counted as 9.5 sites/nm² (interstitial, 9 neighbours at 2.52–2.81 Å and the next at 3.65)\n    -0.01 eV, counted as 23.7 sites/nm² (in place of one Ag, 0.0 Å from site 3, with like sites only 2.85 Å apart, 12 neighbours at 2.79–3.04 Å and the next at 4.05)\nTo the three boundaries together, at 900 K and a quarter of a monolayer, the free energy of segregation is -0.22 eV. It would be -0.27 without the vibrations and thermal expansion, which are the learned potential's, on the structures that it relaxed.", "cells": [{"cell": "clean grain", "dft_version": "0.2.0", "k_mesh": [6, 6, 6], "energy_eV": -821225.5032094361, "stress_GPa": [[0.0319, -0.0, 0.0], [-0.0, 0.0319, -0.0], [0.0, -0.0, 0.0319]], "total_site_moment_bohr_magnetons": 0.0, "start_made_by": "the ideal lattice", "start_angstrom": {"symbols": ["Ag", "Ag", "Ag", "Ag", "Ag", "Ag", "Ag", "Ag", "Ag", "Ag", "Ag", "Ag", "Ag", "Ag", "Ag", "Ag", "Ag", "Ag", "Ag", "Ag", "Ag", "Ag", "Ag", "Ag", "Ag", "Ag", "Ag", "Ag", "Ag", "Ag", "Ag", "Ag", "Ag", "Ag", "Ag", "Ag", "Ag", "Ag", "Ag", "Ag", "Ag", "Ag", "Ag", "Ag", "Ag", "Ag", "Ag", "Ag", "Ag", "Ag", "Ag", "Ag", "Ag", "Ag", "Ag", "Ag", "Ag", "Ag", "Ag", "Ag", "Ag", "Ag", "Ag", "Ag", "Ag", "Ag", "Ag", "Ag", "Ag", "Ag", "Ag", "Ag", "Ag", "Ag", "Ag", "Ag", "Ag", "Ag", "Ag", "Ag", "Ag", "Ag", "Ag", "Ag", "Ag", "Ag", "Ag", "Ag", "Ag", "Ag", "Ag", "Ag", "Ag", "Ag", "Ag", "Ag", "Ag", "Ag", "Ag", "Ag", "Ag", "Ag", "Ag", "Ag", "Ag", "Ag", "Ag", "Ag"], "cell": [[12.3144, 0.0, 0.0], [0.0, 12.3144, 0.0], [0.0, 0.0, 12.3144]], "positions": [[0.0, 0.0, 0.0], [0.0, 2.0524, 2.0524], [2.0524, 0.0, 2.0524], [2.0524, 2.0524, 0.0], [0.0, 0.0, 4.1048], [0.0, 2.0524, 6.1572], [2.0524, 0.0, 6.1572], [2.0524, 2.0524, 4.1048], [0.0, 0.0, 8.2096], [0.0, 2.0524, 10.262], [2.0524, 0.0, 10.262], [2.0524, 2.0524, 8.2096], [0.0, 4.1048, 0.0], [0.0, 6.1572, 2.0524], [2.0524, 4.1048, 2.0524], [2.0524, 6.1572, 0.0], [0.0, 4.1048, 4.1048], [0.0, 6.1572, 6.1572], [2.0524, 4.1048, 6.1572], [2.0524, 6.1572, 4.1048], [0.0, 4.1048, 8.2096], [0.0, 6.1572, 10.262], [2.0524, 4.1048, 10.262], [2.0524, 6.1572, 8.2096], [0.0, 8.2096, 0.0], [0.0, 10.262, 2.0524], [2.0524, 8.2096, 2.0524], [2.0524, 10.262, 0.0], [0.0, 8.2096, 4.1048], [0.0, 10.262, 6.1572], [2.0524, 8.2096, 6.1572], [2.0524, 10.262, 4.1048], [0.0, 8.2096, 8.2096], [0.0, 10.262, 10.262], [2.0524, 8.2096, 10.262], [2.0524, 10.262, 8.2096], [4.1048, 0.0, 0.0], [4.1048, 2.0524, 2.0524], [6.1572, 0.0, 2.0524], [6.1572, 2.0524, 0.0], [4.1048, 0.0, 4.1048], [4.1048, 2.0524, 6.1572], [6.1572, 0.0, 6.1572], [6.1572, 2.0524, 4.1048], [4.1048, 0.0, 8.2096], [4.1048, 2.0524, 10.262], [6.1572, 0.0, 10.262], [6.1572, 2.0524, 8.2096], [4.1048, 4.1048, 0.0], [4.1048, 6.1572, 2.0524], [6.1572, 4.1048, 2.0524], [6.1572, 6.1572, 0.0], [4.1048, 4.1048, 4.1048], [4.1048, 6.1572, 6.1572], [6.1572, 4.1048, 6.1572], [6.1572, 6.1572, 4.1048], [4.1048, 4.1048, 8.2096], [4.1048, 6.1572, 10.262], [6.1572, 4.1048, 10.262], [6.1572, 6.1572, 8.2096], [4.1048, 8.2096, 0.0], [4.1048, 10.262, 2.0524], [6.1572, 8.2096, 2.0524], [6.1572, 10.262, 0.0], [4.1048, 8.2096, 4.1048], [4.1048, 10.262, 6.1572], [6.1572, 8.2096, 6.1572], [6.1572, 10.262, 4.1048], [4.1048, 8.2096, 8.2096], [4.1048, 10.262, 10.262], [6.1572, 8.2096, 10.262], [6.1572, 10.262, 8.2096], [8.2096, 0.0, 0.0], [8.2096, 2.0524, 2.0524], [10.262, 0.0, 2.0524], [10.262, 2.0524, 0.0], [8.2096, 0.0, 4.1048], [8.2096, 2.0524, 6.1572], [10.262, 0.0, 6.1572], [10.262, 2.0524, 4.1048], [8.2096, 0.0, 8.2096], [8.2096, 2.0524, 10.262], [10.262, 0.0, 10.262], [10.262, 2.0524, 8.2096], [8.2096, 4.1048, 0.0], [8.2096, 6.1572, 2.0524], [10.262, 4.1048, 2.0524], [10.262, 6.1572, 0.0], [8.2096, 4.1048, 4.1048], [8.2096, 6.1572, 6.1572], [10.262, 4.1048, 6.1572], [10.262, 6.1572, 4.1048], [8.2096, 4.1048, 8.2096], [8.2096, 6.1572, 10.262], [10.262, 4.1048, 10.262], [10.262, 6.1572, 8.2096], [8.2096, 8.2096, 0.0], [8.2096, 10.262, 2.0524], [10.262, 8.2096, 2.0524], [10.262, 10.262, 0.0], [8.2096, 8.2096, 4.1048], [8.2096, 10.262, 6.1572], [10.262, 8.2096, 6.1572], [10.262, 10.262, 4.1048], [8.2096, 8.2096, 8.2096], [8.2096, 10.262, 10.262], [10.262, 8.2096, 10.262], [10.262, 10.262, 8.2096]]}, "relaxed_by_dft_angstrom": {"symbols": ["Ag", "Ag", "Ag", "Ag", "Ag", "Ag", "Ag", "Ag", "Ag", "Ag", "Ag", "Ag", "Ag", "Ag", "Ag", "Ag", "Ag", "Ag", "Ag", "Ag", "Ag", "Ag", "Ag", "Ag", "Ag", "Ag", "Ag", "Ag", "Ag", "Ag", "Ag", "Ag", "Ag", "Ag", "Ag", "Ag", "Ag", "Ag", "Ag", "Ag", "Ag", "Ag", "Ag", "Ag", "Ag", "Ag", "Ag", "Ag", "Ag", "Ag", "Ag", "Ag", "Ag", "Ag", "Ag", "Ag", "Ag", "Ag", "Ag", "Ag", "Ag", "Ag", "Ag", "Ag", "Ag", "Ag", "Ag", "Ag", "Ag", "Ag", "Ag", "Ag", "Ag", "Ag", "Ag", "Ag", "Ag", "Ag", "Ag", "Ag", "Ag", "Ag", "Ag", "Ag", "Ag", "Ag", "Ag", "Ag", "Ag", "Ag", "Ag", "Ag", "Ag", "Ag", "Ag", "Ag", "Ag", "Ag", "Ag", "Ag", "Ag", "Ag", "Ag", "Ag", "Ag", "Ag", "Ag", "Ag"], "cell": [[12.3144, 0.0, 0.0], [0.0, 12.3144, 0.0], [0.0, 0.0, 12.3144]], "positions": [[0.0, 0.0, 0.0], [0.0, 2.0524, 2.0524], [2.0524, 0.0, 2.0524], [2.0524, 2.0524, 0.0], [0.0, 0.0, 4.1048], [0.0, 2.0524, 6.1572], [2.0524, 0.0, 6.1572], [2.0524, 2.0524, 4.1048], [0.0, 0.0, 8.2096], [0.0, 2.0524, 10.262], [2.0524, 0.0, 10.262], [2.0524, 2.0524, 8.2096], [0.0, 4.1048, 0.0], [0.0, 6.1572, 2.0524], [2.0524, 4.1048, 2.0524], [2.0524, 6.1572, 0.0], [0.0, 4.1048, 4.1048], [0.0, 6.1572, 6.1572], [2.0524, 4.1048, 6.1572], [2.0524, 6.1572, 4.1048], [0.0, 4.1048, 8.2096], [0.0, 6.1572, 10.262], [2.0524, 4.1048, 10.262], [2.0524, 6.1572, 8.2096], [0.0, 8.2096, 0.0], [0.0, 10.262, 2.0524], [2.0524, 8.2096, 2.0524], [2.0524, 10.262, 0.0], [0.0, 8.2096, 4.1048], [0.0, 10.262, 6.1572], [2.0524, 8.2096, 6.1572], [2.0524, 10.262, 4.1048], [0.0, 8.2096, 8.2096], [0.0, 10.262, 10.262], [2.0524, 8.2096, 10.262], [2.0524, 10.262, 8.2096], [4.1048, 0.0, 0.0], [4.1048, 2.0524, 2.0524], [6.1572, 0.0, 2.0524], [6.1572, 2.0524, 0.0], [4.1048, 0.0, 4.1048], [4.1048, 2.0524, 6.1572], [6.1572, 0.0, 6.1572], [6.1572, 2.0524, 4.1048], [4.1048, 0.0, 8.2096], [4.1048, 2.0524, 10.262], [6.1572, 0.0, 10.262], [6.1572, 2.0524, 8.2096], [4.1048, 4.1048, 0.0], [4.1048, 6.1572, 2.0524], [6.1572, 4.1048, 2.0524], [6.1572, 6.1572, 0.0], [4.1048, 4.1048, 4.1048], [4.1048, 6.1572, 6.1572], [6.1572, 4.1048, 6.1572], [6.1572, 6.1572, 4.1048], [4.1048, 4.1048, 8.2096], [4.1048, 6.1572, 10.262], [6.1572, 4.1048, 10.262], [6.1572, 6.1572, 8.2096], [4.1048, 8.2096, 0.0], [4.1048, 10.262, 2.0524], [6.1572, 8.2096, 2.0524], [6.1572, 10.262, 0.0], [4.1048, 8.2096, 4.1048], [4.1048, 10.262, 6.1572], [6.1572, 8.2096, 6.1572], [6.1572, 10.262, 4.1048], [4.1048, 8.2096, 8.2096], [4.1048, 10.262, 10.262], [6.1572, 8.2096, 10.262], [6.1572, 10.262, 8.2096], [8.2096, 0.0, 0.0], [8.2096, 2.0524, 2.0524], [10.262, 0.0, 2.0524], [10.262, 2.0524, 0.0], [8.2096, 0.0, 4.1048], [8.2096, 2.0524, 6.1572], [10.262, 0.0, 6.1572], [10.262, 2.0524, 4.1048], [8.2096, 0.0, 8.2096], [8.2096, 2.0524, 10.262], [10.262, 0.0, 10.262], [10.262, 2.0524, 8.2096], [8.2096, 4.1048, 0.0], [8.2096, 6.1572, 2.0524], [10.262, 4.1048, 2.0524], [10.262, 6.1572, 0.0], [8.2096, 4.1048, 4.1048], [8.2096, 6.1572, 6.1572], [10.262, 4.1048, 6.1572], [10.262, 6.1572, 4.1048], [8.2096, 4.1048, 8.2096], [8.2096, 6.1572, 10.262], [10.262, 4.1048, 10.262], [10.262, 6.1572, 8.2096], [8.2096, 8.2096, 0.0], [8.2096, 10.262, 2.0524], [10.262, 8.2096, 2.0524], [10.262, 10.262, 0.0], [8.2096, 8.2096, 4.1048], [8.2096, 10.262, 6.1572], [10.262, 8.2096, 6.1572], [10.262, 10.262, 4.1048], [8.2096, 8.2096, 8.2096], [8.2096, 10.262, 10.262], [10.262, 8.2096, 10.262], [10.262, 10.262, 8.2096]]}}, {"cell": "grain with one Ga", "site": "in place of one Ag, 12 neighbours at 2.89 Å and the next at 4.12", "energy_from_the_grain_eV": 0.0, "k_mesh": [6, 6, 6], "energy_eV": -817411.8107574938, "stress_GPa": [[0.1144, 0.0, -0.0], [0.0, 0.1144, 0.0], [-0.0, 0.0, 0.1144]], "total_site_moment_bohr_magnetons": 0.0, "start_made_by": "relaxation in the learned potential PET-OMat", "start_angstrom": {"symbols": ["Ga", "Ag", "Ag", "Ag", "Ag", "Ag", "Ag", "Ag", "Ag", "Ag", "Ag", "Ag", "Ag", "Ag", "Ag", "Ag", "Ag", "Ag", "Ag", "Ag", "Ag", "Ag", "Ag", "Ag", "Ag", "Ag", "Ag", "Ag", "Ag", "Ag", "Ag", "Ag", "Ag", "Ag", "Ag", "Ag", "Ag", "Ag", "Ag", "Ag", "Ag", "Ag", "Ag", "Ag", "Ag", "Ag", "Ag", "Ag", "Ag", "Ag", "Ag", "Ag", "Ag", "Ag", "Ag", "Ag", "Ag", "Ag", "Ag", "Ag", "Ag", "Ag", "Ag", "Ag", "Ag", "Ag", "Ag", "Ag", "Ag", "Ag", "Ag", "Ag", "Ag", "Ag", "Ag", "Ag", "Ag", "Ag", "Ag", "Ag", "Ag", "Ag", "Ag", "Ag", "Ag", "Ag", "Ag", "Ag", "Ag", "Ag", "Ag", "Ag", "Ag", "Ag", "Ag", "Ag", "Ag", "Ag", "Ag", "Ag", "Ag", "Ag", "Ag", "Ag", "Ag", "Ag", "Ag", "Ag"], "cell": [[12.3144, 0.0, 0.0], [0.0, 12.3144, 0.0], [0.0, 0.0, 12.3144]], "positions": [[0.001142, 0.002503, 0.005775], [0.001142, 2.044594, 2.047866], [2.043233, 0.002503, 2.047866], [2.043233, 2.044594, 0.005775], [0.001142, 0.002503, 4.12614], [0.001142, 2.058647, 6.162975], [2.057286, 0.002503, 6.162975], [2.052671, 2.054032, 4.108249], [0.001142, 0.002503, 8.19981], [0.001142, 2.044594, 10.278084], [2.043233, 0.002503, 10.278084], [2.052671, 2.054032, 8.217701], [0.001142, 4.122868, 0.005775], [0.001142, 6.159703, 2.061919], [2.052671, 4.104977, 2.057304], [2.057286, 6.159703, 0.005775], [0.001142, 4.104006, 4.107278], [0.001142, 6.159703, 6.162975], [2.053006, 4.106876, 6.162975], [2.053006, 6.159703, 4.110148], [0.001142, 4.104006, 8.218672], [0.001142, 6.159703, 10.264031], [2.052671, 4.104977, 10.268646], [2.053006, 6.159703, 8.215803], [0.001142, 8.196538, 0.005775], [0.001142, 10.274812, 2.047866], [2.052671, 8.214429, 2.057304], [2.043233, 10.274812, 0.005775], [0.001142, 8.2154, 4.107278], [0.001142, 10.260759, 6.162975], [2.053006, 8.212531, 6.162975], [2.052671, 10.265374, 4.108249], [0.001142, 8.2154, 8.218672], [0.001142, 10.274812, 10.278084], [2.052671, 8.214429, 10.268646], [2.052671, 10.265374, 8.217701], [4.121506, 0.002503, 0.005775], [4.103615, 2.054032, 2.057304], [6.158342, 0.002503, 2.061919], [6.158342, 2.058647, 0.005775], [4.102644, 0.002503, 4.107278], [4.105514, 2.054368, 6.162975], [6.158342, 0.002503, 6.162975], [6.158342, 2.054368, 4.110148], [4.102644, 0.002503, 8.218672], [4.103615, 2.054032, 10.268646], [6.158342, 0.002503, 10.264031], [6.158342, 2.054368, 8.215803], [4.102644, 4.104006, 0.005775], [4.105514, 6.159703, 2.05764], [6.158342, 4.106876, 2.05764], [6.158342, 6.159703, 0.005775], [4.105659, 4.107021, 4.110293], [4.105379, 6.159703, 6.162975], [6.158342, 4.106741, 6.162975], [6.158342, 6.159703, 4.110013], [4.105659, 4.107021, 8.215657], [4.105514, 6.159703, 10.26831], [6.158342, 4.106876, 10.26831], [6.158342, 6.159703, 8.215937], [4.102644, 8.2154, 0.005775], [4.103615, 10.265374, 2.057304], [6.158342, 8.212531, 2.05764], [6.158342, 10.260759, 0.005775], [4.105659, 8.212385, 4.110293], [4.105514, 10.265038, 6.162975], [6.158342, 8.212665, 6.162975], [6.158342, 10.265038, 4.110148], [4.105659, 8.212385, 8.215657], [4.103615, 10.265374, 10.268646], [6.158342, 8.212531, 10.26831], [6.158342, 10.265038, 8.215803], [8.195177, 0.002503, 0.005775], [8.213068, 2.054032, 2.057304], [10.27345, 0.002503, 2.047866], [10.27345, 2.044594, 0.005775], [8.214039, 0.002503, 4.107278], [8.211169, 2.054368, 6.162975], [10.259398, 0.002503, 6.162975], [10.264013, 2.054032, 4.108249], [8.214039, 0.002503, 8.218672], [8.213068, 2.054032, 10.268646], [10.27345, 0.002503, 10.278084], [10.264013, 2.054032, 8.217701], [8.214039, 4.104006, 0.005775], [8.211169, 6.159703, 2.05764], [10.264013, 4.104977, 2.057304], [10.259398, 6.159703, 0.005775], [8.211024, 4.107021, 4.110293], [8.211304, 6.159703, 6.162975], [10.263677, 4.106876, 6.162975], [10.263677, 6.159703, 4.110148], [8.211024, 4.107021, 8.215657], [8.211169, 6.159703, 10.26831], [10.264013, 4.104977, 10.268646], [10.263677, 6.159703, 8.215803], [8.214039, 8.2154, 0.005775], [8.213068, 10.265374, 2.057304], [10.264013, 8.214429, 2.057304], [10.27345, 10.274812, 0.005775], [8.211024, 8.212385, 4.110293], [8.211169, 10.265038, 6.162975], [10.263677, 8.212531, 6.162975], [10.264013, 10.265374, 4.108249], [8.211024, 8.212385, 8.215657], [8.213068, 10.265374, 10.268646], [10.264013, 8.214429, 10.268646], [10.264013, 10.265374, 8.217701]]}, "relaxed_by_dft_angstrom": {"symbols": ["Ga", "Ag", "Ag", "Ag", "Ag", "Ag", "Ag", "Ag", "Ag", "Ag", "Ag", "Ag", "Ag", "Ag", "Ag", "Ag", "Ag", "Ag", "Ag", "Ag", "Ag", "Ag", "Ag", "Ag", "Ag", "Ag", "Ag", "Ag", "Ag", "Ag", "Ag", "Ag", "Ag", "Ag", "Ag", "Ag", "Ag", "Ag", "Ag", "Ag", "Ag", "Ag", "Ag", "Ag", "Ag", "Ag", "Ag", "Ag", "Ag", "Ag", "Ag", "Ag", "Ag", "Ag", "Ag", "Ag", "Ag", "Ag", "Ag", "Ag", "Ag", "Ag", "Ag", "Ag", "Ag", "Ag", "Ag", "Ag", "Ag", "Ag", "Ag", "Ag", "Ag", "Ag", "Ag", "Ag", "Ag", "Ag", "Ag", "Ag", "Ag", "Ag", "Ag", "Ag", "Ag", "Ag", "Ag", "Ag", "Ag", "Ag", "Ag", "Ag", "Ag", "Ag", "Ag", "Ag", "Ag", "Ag", "Ag", "Ag", "Ag", "Ag", "Ag", "Ag", "Ag", "Ag", "Ag", "Ag"], "cell": [[12.3144, 0.0, 0.0], [0.0, 12.3144, 0.0], [0.0, 0.0, 12.3144]], "positions": [[0.001142, 0.002503, 0.005775], [0.001142, 2.044594, 2.047866], [2.043233, 0.002503, 2.047866], [2.043233, 2.044594, 0.005775], [0.001142, 0.002503, 4.12614], [0.001142, 2.058647, 6.162975], [2.057286, 0.002503, 6.162975], [2.052671, 2.054032, 4.108249], [0.001142, 0.002503, 8.19981], [0.001142, 2.044594, 10.278084], [2.043233, 0.002503, 10.278084], [2.052671, 2.054032, 8.217701], [0.001142, 4.122868, 0.005775], [0.001142, 6.159703, 2.061919], [2.052671, 4.104977, 2.057304], [2.057286, 6.159703, 0.005775], [0.001142, 4.104006, 4.107278], [0.001142, 6.159703, 6.162975], [2.053007, 4.106876, 6.162975], [2.053007, 6.159703, 4.110148], [0.001142, 4.104006, 8.218672], [0.001142, 6.159703, 10.264031], [2.052671, 4.104977, 10.268646], [2.053007, 6.159703, 8.215803], [0.001142, 8.196538, 0.005775], [0.001142, 10.274812, 2.047866], [2.052671, 8.214429, 2.057304], [2.043233, 10.274812, 0.005775], [0.001142, 8.2154, 4.107278], [0.001142, 10.260759, 6.162975], [2.053007, 8.212531, 6.162975], [2.052671, 10.265374, 4.108249], [0.001142, 8.2154, 8.218672], [0.001142, 10.274812, 10.278084], [2.052671, 8.214429, 10.268646], [2.052671, 10.265374, 8.217701], [4.121507, 0.002503, 0.005775], [4.103616, 2.054032, 2.057304], [6.158342, 0.002503, 2.061919], [6.158342, 2.058647, 0.005775], [4.102645, 0.002503, 4.107278], [4.105514, 2.054368, 6.162975], [6.158342, 0.002503, 6.162975], [6.158342, 2.054368, 4.110148], [4.102645, 0.002503, 8.218672], [4.103616, 2.054032, 10.268646], [6.158342, 0.002503, 10.264031], [6.158342, 2.054368, 8.215803], [4.102645, 4.104006, 0.005775], [4.105514, 6.159703, 2.05764], [6.158342, 4.106876, 2.05764], [6.158342, 6.159703, 0.005775], [4.10566, 4.107021, 4.110293], [4.10538, 6.159703, 6.162975], [6.158342, 4.106741, 6.162975], [6.158342, 6.159703, 4.110013], [4.10566, 4.107021, 8.215657], [4.105514, 6.159703, 10.26831], [6.158342, 4.106876, 10.26831], [6.158342, 6.159703, 8.215937], [4.102645, 8.2154, 0.005775], [4.103616, 10.265374, 2.057304], [6.158342, 8.212531, 2.05764], [6.158342, 10.260759, 0.005775], [4.10566, 8.212385, 4.110293], [4.105514, 10.265038, 6.162975], [6.158342, 8.212665, 6.162975], [6.158342, 10.265038, 4.110148], [4.10566, 8.212385, 8.215657], [4.103616, 10.265374, 10.268646], [6.158342, 8.212531, 10.26831], [6.158342, 10.265038, 8.215803], [8.195177, 0.002503, 0.005775], [8.213068, 2.054032, 2.057304], [10.273451, 0.002503, 2.047866], [10.273451, 2.044594, 0.005775], [8.214039, 0.002503, 4.107278], [8.211169, 2.054368, 6.162975], [10.259398, 0.002503, 6.162975], [10.264013, 2.054032, 4.108249], [8.214039, 0.002503, 8.218672], [8.213068, 2.054032, 10.268646], [10.273451, 0.002503, 10.278084], [10.264013, 2.054032, 8.217701], [8.214039, 4.104006, 0.005775], [8.211169, 6.159703, 2.05764], [10.264013, 4.104977, 2.057304], [10.259398, 6.159703, 0.005775], [8.211024, 4.107021, 4.110293], [8.211304, 6.159703, 6.162975], [10.263677, 4.106876, 6.162975], [10.263677, 6.159703, 4.110148], [8.211024, 4.107021, 8.215657], [8.211169, 6.159703, 10.26831], [10.264013, 4.104977, 10.268646], [10.263677, 6.159703, 8.215803], [8.214039, 8.2154, 0.005775], [8.213068, 10.265374, 2.057304], [10.264013, 8.214429, 2.057304], [10.273451, 10.274812, 0.005775], [8.211024, 8.212385, 4.110293], [8.211169, 10.265038, 6.162975], [10.263677, 8.212531, 6.162975], [10.264013, 10.265374, 4.108249], [8.211024, 8.212385, 8.215657], [8.213068, 10.265374, 10.268646], [10.264013, 8.214429, 10.268646], [10.264013, 10.265374, 8.217701]]}}, {"cell": "clean Σ5(210) tilt boundary", "dft_version": "0.2.0", "k_mesh": [4, 4, 2], "energy_eV": -669141.2362920506, "stress_GPa": [[1.3057, 0.0132, -0.051], [0.0132, 1.2014, -0.0034], [-0.051, -0.0034, -0.1308]], "total_site_moment_bohr_magnetons": 0.0, "start_made_by": "relaxation in the learned potential PET-OMat", "start_angstrom": {"symbols": ["Ag", "Ag", "Ag", "Ag", "Ag", "Ag", "Ag", "Ag", "Ag", "Ag", "Ag", "Ag", "Ag", "Ag", "Ag", "Ag", "Ag", "Ag", "Ag", "Ag", "Ag", "Ag", "Ag", "Ag", "Ag", "Ag", "Ag", "Ag", "Ag", "Ag", "Ag", "Ag", "Ag", "Ag", "Ag", "Ag", "Ag", "Ag", "Ag", "Ag", "Ag", "Ag", "Ag", "Ag", "Ag", "Ag", "Ag", "Ag", "Ag", "Ag", "Ag", "Ag", "Ag", "Ag", "Ag", "Ag", "Ag", "Ag", "Ag", "Ag", "Ag", "Ag", "Ag", "Ag", "Ag", "Ag", "Ag", "Ag", "Ag", "Ag", "Ag", "Ag", "Ag", "Ag", "Ag", "Ag", "Ag", "Ag", "Ag", "Ag", "Ag", "Ag", "Ag", "Ag", "Ag", "Ag", "Ag", "Ag"], "cell": [[8.2096, 0.0, 0.0], [0.0, 9.178612, 0.0], [-2.086607, -0.99435, 21.018016]], "positions": [[4.089024, 8.256293, 16.627989], [6.142003, 0.903099, 17.234686], [4.088238, 2.681106, 18.264628], [4.086568, -0.025591, 19.234458], [6.138613, 1.785437, 20.091038], [6.138216, -0.969937, 21.029287], [2.067226, 1.858345, 0.949521], [4.119271, 3.669373, 1.806101], [4.117601, 0.962676, 2.775931], [2.063837, 2.740683, 3.805873], [2.064415, -0.023205, 4.41257], [4.09485, 1.889257, 15.314004], [6.152598, 3.696164, 14.006377], [2.047159, 0.931087, 13.394127], [4.10083, 2.707846, 12.372194], [4.102263, 0.012988, 11.399989], [2.05052, 1.821891, 10.520279], [4.103576, 3.630794, 9.64057], [4.10501, 0.935936, 8.668365], [6.158681, 2.712695, 7.646432], [2.053241, -0.052382, 7.034182], [4.11099, 1.754525, 5.726555], [6.141424, 3.666987, 16.627989], [-0.015197, 5.492405, 17.234686], [6.140638, 7.270412, 18.264628], [6.138968, 4.563715, 19.234458], [-0.018587, 6.374743, 20.091038], [-0.018984, 3.619369, 21.029287], [4.119626, 6.447651, 0.949521], [6.171671, 8.258678, 1.806101], [6.170001, 5.551982, 2.775931], [4.116237, 7.329989, 3.805873], [4.116815, 4.566101, 4.41257], [6.14725, 6.478562, 15.314004], [-0.004602, 8.28547, 14.006377], [4.099559, 5.520393, 13.394127], [6.15323, 7.297152, 12.372194], [6.154663, 4.602294, 11.399989], [4.10292, 6.411197, 10.520279], [6.155976, 8.2201, 9.64057], [6.15741, 5.525242, 8.668365], [0.001481, 7.302001, 7.646432], [4.105641, 4.536924, 7.034182], [6.16339, 6.343831, 5.726555], [-0.015776, 8.256293, 16.627989], [2.037203, 0.903099, 17.234686], [-0.016562, 2.681106, 18.264628], [-0.018232, -0.025591, 19.234458], [2.033813, 1.785437, 20.091038], [2.033416, -0.969937, 21.029287], [6.172026, 1.858345, 0.949521], [0.014471, 3.669373, 1.806101], [0.012801, 0.962676, 2.775931], [6.168637, 2.740683, 3.805873], [6.169215, -0.023205, 4.41257], [-0.00995, 1.889257, 15.314004], [2.047798, 3.696164, 14.006377], [6.151959, 0.931087, 13.394127], [-0.00397, 2.707846, 12.372194], [-0.002537, 0.012988, 11.399989], [6.15532, 1.821891, 10.520279], [-0.001224, 3.630794, 9.64057], [0.00021, 0.935936, 8.668365], [2.053881, 2.712695, 7.646432], [6.158041, -0.052382, 7.034182], [0.00619, 1.754525, 5.726555], [2.036624, 3.666987, 16.627989], [4.089603, 5.492405, 17.234686], [2.035838, 7.270412, 18.264628], [2.034168, 4.563715, 19.234458], [4.086213, 6.374743, 20.091038], [4.085816, 3.619369, 21.029287], [0.014826, 6.447651, 0.949521], [2.066871, 8.258678, 1.806101], [2.065201, 5.551982, 2.775931], [0.011437, 7.329989, 3.805873], [0.012015, 4.566101, 4.41257], [2.04245, 6.478562, 15.314004], [4.100198, 8.28547, 14.006377], [-0.005241, 5.520393, 13.394127], [2.04843, 7.297152, 12.372194], [2.049863, 4.602294, 11.399989], [-0.00188, 6.411197, 10.520279], [2.051176, 8.2201, 9.64057], [2.05261, 5.525242, 8.668365], [4.106281, 7.302001, 7.646432], [0.000841, 4.536924, 7.034182], [2.05859, 6.343831, 5.726555]]}, "relaxed_by_dft_angstrom": {"symbols": ["Ag", "Ag", "Ag", "Ag", "Ag", "Ag", "Ag", "Ag", "Ag", "Ag", "Ag", "Ag", "Ag", "Ag", "Ag", "Ag", "Ag", "Ag", "Ag", "Ag", "Ag", "Ag", "Ag", "Ag", "Ag", "Ag", "Ag", "Ag", "Ag", "Ag", "Ag", "Ag", "Ag", "Ag", "Ag", "Ag", "Ag", "Ag", "Ag", "Ag", "Ag", "Ag", "Ag", "Ag", "Ag", "Ag", "Ag", "Ag", "Ag", "Ag", "Ag", "Ag", "Ag", "Ag", "Ag", "Ag", "Ag", "Ag", "Ag", "Ag", "Ag", "Ag", "Ag", "Ag", "Ag", "Ag", "Ag", "Ag", "Ag", "Ag", "Ag", "Ag", "Ag", "Ag", "Ag", "Ag", "Ag", "Ag", "Ag", "Ag", "Ag", "Ag", "Ag", "Ag", "Ag", "Ag", "Ag", "Ag"], "cell": [[8.2096, 0.0, 0.0], [0.0, 9.178612, 0.0], [-2.086607, -0.99435, 21.018016]], "positions": [[4.089024, 8.256293, 16.627989], [6.142003, 0.903099, 17.234686], [4.088238, 2.681106, 18.264628], [4.086568, -0.025591, 19.234458], [6.138613, 1.785437, 20.091038], [6.138216, -0.969937, 21.029287], [2.067226, 1.858345, 0.949521], [4.119271, 3.669373, 1.806101], [4.117601, 0.962676, 2.775931], [2.063837, 2.740683, 3.805873], [2.064415, -0.023205, 4.41257], [4.09485, 1.889257, 15.314004], [6.152598, 3.696164, 14.006377], [2.047159, 0.931087, 13.394127], [4.10083, 2.707846, 12.372194], [4.102263, 0.012988, 11.399989], [2.05052, 1.821891, 10.520279], [4.103576, 3.630794, 9.64057], [4.10501, 0.935936, 8.668365], [6.158681, 2.712695, 7.646432], [2.053241, -0.052382, 7.034182], [4.11099, 1.754525, 5.726555], [6.141424, 3.666987, 16.627989], [-0.015197, 5.492405, 17.234686], [6.140638, 7.270412, 18.264628], [6.138968, 4.563715, 19.234458], [-0.018587, 6.374743, 20.091038], [-0.018984, 3.619369, 21.029287], [4.119626, 6.447651, 0.949521], [6.171671, 8.258679, 1.806101], [6.170001, 5.551982, 2.775931], [4.116237, 7.329989, 3.805873], [4.116815, 4.566101, 4.41257], [6.14725, 6.478563, 15.314004], [-0.004602, 8.28547, 14.006377], [4.099559, 5.520393, 13.394127], [6.15323, 7.297152, 12.372194], [6.154663, 4.602294, 11.399989], [4.10292, 6.411197, 10.520279], [6.155976, 8.2201, 9.64057], [6.15741, 5.525242, 8.668365], [0.001481, 7.302001, 7.646432], [4.105641, 4.536924, 7.034182], [6.16339, 6.343831, 5.726555], [-0.015776, 8.256293, 16.627989], [2.037203, 0.903099, 17.234686], [-0.016562, 2.681106, 18.264628], [-0.018232, -0.025591, 19.234458], [2.033813, 1.785437, 20.091038], [2.033416, -0.969937, 21.029287], [6.172026, 1.858345, 0.949521], [0.014471, 3.669373, 1.806101], [0.012801, 0.962676, 2.775931], [6.168637, 2.740683, 3.805873], [6.169215, -0.023205, 4.41257], [-0.00995, 1.889257, 15.314004], [2.047798, 3.696164, 14.006377], [6.151959, 0.931087, 13.394127], [-0.00397, 2.707846, 12.372194], [-0.002537, 0.012988, 11.399989], [6.15532, 1.821891, 10.520279], [-0.001224, 3.630794, 9.64057], [0.00021, 0.935936, 8.668365], [2.053881, 2.712695, 7.646432], [6.158041, -0.052382, 7.034182], [0.00619, 1.754525, 5.726555], [2.036624, 3.666987, 16.627989], [4.089603, 5.492405, 17.234686], [2.035838, 7.270412, 18.264628], [2.034168, 4.563715, 19.234458], [4.086213, 6.374743, 20.091038], [4.085816, 3.619369, 21.029287], [0.014826, 6.447651, 0.949521], [2.066871, 8.258679, 1.806101], [2.065201, 5.551982, 2.775931], [0.011437, 7.329989, 3.805873], [0.012015, 4.566101, 4.41257], [2.04245, 6.478563, 15.314004], [4.100198, 8.28547, 14.006377], [-0.005241, 5.520393, 13.394127], [2.04843, 7.297152, 12.372194], [2.049863, 4.602294, 11.399989], [-0.00188, 6.411197, 10.520279], [2.051176, 8.2201, 9.64057], [2.05261, 5.525242, 8.668365], [4.106281, 7.302001, 7.646432], [0.000841, 4.536924, 7.034182], [2.05859, 6.343831, 5.726555]]}}, {"cell": "Σ5(210) tilt boundary with one Ga", "site": "in place of one Ag, 0.2 Å from site 1, with like sites only 2.62 Å apart, 9 neighbours at 2.52–2.93 Å and the next at 3.47", "energy_from_the_grain_eV": -0.35, "k_mesh": [4, 4, 2], "energy_eV": -665327.8859559443, "stress_GPa": [[1.5347, 0.0127, -0.034], [0.0127, 1.3103, 0.1246], [-0.034, 0.1246, 0.2818]], "total_site_moment_bohr_magnetons": 0.0, "start_made_by": "relaxation in the learned potential PET-OMat", "start_angstrom": {"symbols": ["Ag", "Ag", "Ag", "Ag", "Ag", "Ag", "Ag", "Ag", "Ag", "Ag", "Ag", "Ag", "Ag", "Ag", "Ag", "Ag", "Ag", "Ag", "Ag", "Ag", "Ag", "Ag", "Ag", "Ag", "Ag", "Ag", "Ag", "Ag", "Ag", "Ag", "Ag", "Ag", "Ag", "Ag", "Ag", "Ag", "Ag", "Ag", "Ag", "Ag", "Ag", "Ag", "Ag", "Ag", "Ga", "Ag", "Ag", "Ag", "Ag", "Ag", "Ag", "Ag", "Ag", "Ag", "Ag", "Ag", "Ag", "Ag", "Ag", "Ag", "Ag", "Ag", "Ag", "Ag", "Ag", "Ag", "Ag", "Ag", "Ag", "Ag", "Ag", "Ag", "Ag", "Ag", "Ag", "Ag", "Ag", "Ag", "Ag", "Ag", "Ag", "Ag", "Ag", "Ag", "Ag", "Ag", "Ag", "Ag"], "cell": [[8.2096, 0.0, 0.0], [0.0, 9.178612, 0.0], [-2.086607, -0.99435, 21.018016]], "positions": [[4.09075, 8.219147, 16.641348], [6.252516, 0.780169, 17.099332], [4.089522, 2.534138, 18.239195], [4.087638, -0.1124, 19.241003], [6.143406, 1.702551, 20.060861], [6.146676, -1.040477, 21.02924], [2.068073, 1.788541, 0.923889], [4.119276, 3.603417, 1.797186], [4.116504, 0.903283, 2.777238], [2.064869, 2.684134, 3.787252], [2.066354, -0.074213, 4.43048], [4.094508, 1.891433, 15.317969], [6.133221, 3.812376, 14.017047], [2.040199, 1.032536, 13.413396], [4.099839, 2.798422, 12.380052], [4.10111, 0.102663, 11.419853], [2.041279, 1.908928, 10.541159], [4.101732, 3.716888, 9.653466], [4.103116, 1.009941, 8.6909], [6.158276, 2.782902, 7.659483], [2.047751, 0.01835, 7.056964], [4.110717, 1.764852, 5.735283], [6.106791, 3.582008, 16.634614], [-0.014901, 5.380289, 17.199335], [6.150874, 7.199665, 18.258457], [6.127458, 4.488574, 19.233298], [-0.016674, 6.293838, 20.094374], [-0.017753, 3.543589, 21.021901], [4.123178, 6.379228, 0.944274], [6.172418, 8.200381, 1.814153], [6.171812, 5.489281, 2.767087], [4.117899, 7.275186, 3.794983], [4.119527, 4.511213, 4.413196], [6.127797, 6.508224, 15.33169], [-0.005856, 8.425478, 14.216814], [4.098198, 5.632449, 13.387895], [6.185633, 7.405054, 12.424172], [6.15149, 4.707012, 11.411897], [4.101725, 6.5137, 10.54378], [6.165631, 8.305711, 9.67499], [6.153471, 5.607156, 8.679131], [-0.000612, 7.371123, 7.651206], [4.103208, 4.606871, 7.039429], [6.160744, 6.352372, 5.727875], [-0.014248, 8.027744, 16.712924], [1.929862, 0.779705, 17.100524], [-0.015061, 2.630914, 18.260732], [-0.015897, -0.099692, 19.181659], [2.032673, 1.702957, 20.061296], [2.027346, -1.040766, 21.029706], [6.173037, 1.789818, 0.939991], [0.016734, 3.603749, 1.796695], [0.016466, 0.903403, 2.777739], [6.169762, 2.684056, 3.787617], [6.170455, -0.073164, 4.428771], [-0.01055, 2.062991, 15.269], [2.06455, 3.811154, 14.018194], [6.156256, 1.032516, 13.414622], [-0.005228, 2.824323, 12.382387], [-0.005136, 0.093983, 11.498054], [6.161494, 1.909488, 10.541549], [-0.002282, 3.719017, 9.65065], [-0.001886, 1.004143, 8.708052], [2.050133, 2.783028, 7.657397], [6.159021, 0.017309, 7.05589], [0.005911, 1.766508, 5.73625], [2.073582, 3.58288, 16.635723], [4.090216, 5.432777, 17.240414], [2.028821, 7.199869, 18.257579], [2.048993, 4.488973, 19.232758], [4.08813, 6.307087, 20.092357], [4.087037, 3.533966, 21.012388], [0.013723, 6.37976, 0.944763], [2.067548, 8.197211, 1.816065], [2.067034, 5.490596, 2.771001], [0.011829, 7.275243, 3.796154], [0.013092, 4.51096, 4.411593], [2.061502, 6.507323, 15.331368], [4.098465, 8.38437, 14.022015], [-0.006059, 5.631025, 13.427064], [2.013117, 7.405109, 12.423664], [2.050159, 4.706562, 11.41224], [-0.003184, 6.500791, 10.537271], [2.038147, 8.305537, 9.675416], [2.052366, 5.607219, 8.678767], [4.103431, 7.375877, 7.65878], [-0.002305, 4.606763, 7.037087], [2.059791, 6.352232, 5.72852]]}, "relaxed_by_dft_angstrom": {"symbols": ["Ag", "Ag", "Ag", "Ag", "Ag", "Ag", "Ag", "Ag", "Ag", "Ag", "Ag", "Ag", "Ag", "Ag", "Ag", "Ag", "Ag", "Ag", "Ag", "Ag", "Ag", "Ag", "Ag", "Ag", "Ag", "Ag", "Ag", "Ag", "Ag", "Ag", "Ag", "Ag", "Ag", "Ag", "Ag", "Ag", "Ag", "Ag", "Ag", "Ag", "Ag", "Ag", "Ag", "Ag", "Ga", "Ag", "Ag", "Ag", "Ag", "Ag", "Ag", "Ag", "Ag", "Ag", "Ag", "Ag", "Ag", "Ag", "Ag", "Ag", "Ag", "Ag", "Ag", "Ag", "Ag", "Ag", "Ag", "Ag", "Ag", "Ag", "Ag", "Ag", "Ag", "Ag", "Ag", "Ag", "Ag", "Ag", "Ag", "Ag", "Ag", "Ag", "Ag", "Ag", "Ag", "Ag", "Ag", "Ag"], "cell": [[8.2096, 0.0, 0.0], [0.0, 9.178612, 0.0], [-2.086607, -0.99435, 21.018016]], "positions": [[4.08883, 8.208955, 16.641889], [6.244425, 0.773399, 17.113765], [4.089959, 2.533867, 18.239051], [4.088518, -0.116427, 19.241972], [6.145448, 1.698544, 20.062832], [6.147816, -1.043714, 21.029016], [2.067468, 1.784194, 0.931677], [4.116529, 3.60055, 1.798968], [4.117406, 0.902562, 2.782406], [2.065787, 2.688777, 3.796756], [2.066658, -0.069953, 4.433223], [4.09293, 1.885254, 15.320164], [6.144383, 3.809047, 14.02426], [2.042064, 1.027333, 13.407402], [4.099961, 2.802609, 12.385847], [4.100338, 0.102605, 11.418563], [2.044159, 1.909878, 10.536224], [4.101852, 3.718128, 9.654025], [4.103404, 1.015305, 8.685157], [6.158579, 2.793785, 7.644495], [2.04661, 0.028407, 7.052957], [4.10883, 1.776787, 5.735666], [6.11778, 3.577223, 16.636532], [-0.015577, 5.386356, 17.206227], [6.153083, 7.198118, 18.256959], [6.128571, 4.48816, 19.23415], [-0.017657, 6.287651, 20.096939], [-0.017515, 3.542577, 21.024647], [4.12228, 6.375857, 0.95063], [6.173163, 8.196896, 1.812975], [6.172473, 5.489685, 2.773261], [4.118446, 7.281808, 3.806034], [4.119675, 4.514048, 4.416326], [6.136001, 6.492008, 15.330063], [-0.004992, 8.41353, 14.203627], [4.098823, 5.625213, 13.395659], [6.183943, 7.406652, 12.418748], [6.150536, 4.705614, 11.408813], [4.100933, 6.513092, 10.539374], [6.162636, 8.307629, 9.669894], [6.15272, 5.612413, 8.6733], [-0.000608, 7.384393, 7.645124], [4.102343, 4.615789, 7.036221], [6.165403, 6.372805, 5.728558], [-0.014376, 8.046071, 16.700332], [1.936259, 0.77433, 17.120105], [-0.016706, 2.62805, 18.261984], [-0.017595, -0.105296, 19.184869], [2.030247, 1.698504, 20.063919], [2.025467, -1.043832, 21.029642], [6.17331, 1.786404, 0.946861], [0.018464, 3.600789, 1.7987], [0.016697, 0.902178, 2.782913], [6.170725, 2.688342, 3.801743], [6.170946, -0.069868, 4.429108], [-0.010039, 2.026255, 15.270398], [2.054889, 3.807231, 14.025571], [6.156654, 1.028156, 13.409237], [-0.004904, 2.821544, 12.378575], [-0.004396, 0.092655, 11.486299], [6.158704, 1.909547, 10.536533], [-0.003134, 3.721041, 9.650145], [-0.002628, 1.00887, 8.706176], [2.048391, 2.793335, 7.647129], [6.159629, 0.026886, 7.048992], [0.008754, 1.778633, 5.738614], [2.062465, 3.57775, 16.638289], [4.090869, 5.423605, 17.22768], [2.024591, 7.195786, 18.258351], [2.048121, 4.487683, 19.235335], [4.088554, 6.301392, 20.089788], [4.086904, 3.530153, 21.0155], [0.01418, 6.376411, 0.950252], [2.066636, 8.195067, 1.817193], [2.067022, 5.491341, 2.777898], [0.013151, 7.282705, 3.805964], [0.013814, 4.514101, 4.415739], [2.052124, 6.488498, 15.330698], [4.100221, 8.378533, 14.027003], [-0.005078, 5.627325, 13.407278], [2.016735, 7.406139, 12.42004], [2.050186, 4.705618, 11.410263], [-0.003322, 6.502424, 10.529331], [2.040768, 8.307619, 9.672398], [2.052373, 5.61234, 8.674577], [4.102467, 7.387376, 7.643376], [-0.000783, 4.619195, 7.034448], [2.056466, 6.373004, 5.730206]]}}, {"cell": "Σ5(210) tilt boundary with one Ga", "site": "interstitial, 11 neighbours at 2.53–3.42 Å and the next at 4.09", "energy_from_the_grain_eV": -0.314, "k_mesh": [4, 4, 2], "energy_eV": -672931.7627888769, "stress_GPa": [[0.5941, 0.0129, -0.033], [0.0129, 0.3905, -0.0067], [-0.033, -0.0067, -0.998]], "total_site_moment_bohr_magnetons": 0.0, "start_made_by": "relaxation in the learned potential PET-OMat", "start_angstrom": {"symbols": ["Ag", "Ag", "Ag", "Ag", "Ag", "Ag", "Ag", "Ag", "Ag", "Ag", "Ag", "Ag", "Ag", "Ag", "Ag", "Ag", "Ag", "Ag", "Ag", "Ag", "Ag", "Ag", "Ag", "Ag", "Ag", "Ag", "Ag", "Ag", "Ag", "Ag", "Ag", "Ag", "Ag", "Ag", "Ag", "Ag", "Ag", "Ag", "Ag", "Ag", "Ag", "Ag", "Ag", "Ag", "Ag", "Ag", "Ag", "Ag", "Ag", "Ag", "Ag", "Ag", "Ag", "Ag", "Ag", "Ag", "Ag", "Ag", "Ag", "Ag", "Ag", "Ag", "Ag", "Ag", "Ag", "Ag", "Ag", "Ag", "Ag", "Ag", "Ag", "Ag", "Ag", "Ag", "Ag", "Ag", "Ag", "Ag", "Ag", "Ag", "Ag", "Ag", "Ag", "Ag", "Ag", "Ag", "Ag", "Ag", "Ga"], "cell": [[8.2096, 0.0, 0.0], [0.0, 9.178612, 0.0], [-2.086607, -0.99435, 21.018016]], "positions": [[4.170725, 8.21306, 16.667332], [6.144886, 0.906083, 17.30945], [4.110001, 2.696432, 18.332747], [4.118635, -0.037383, 19.29726], [6.142524, 1.790775, 20.152778], [6.143026, -0.973521, 21.077635], [2.067337, 1.873523, 0.996911], [4.122054, 3.694244, 1.856464], [4.118369, 0.983298, 2.785995], [2.068254, 2.769748, 3.840289], [2.071477, 0.000793, 4.419236], [4.079797, 1.859322, 15.314913], [6.155307, 3.666719, 14.01728], [2.049893, 0.978383, 13.077002], [4.123528, 2.73453, 12.319233], [4.135472, 0.012696, 11.342265], [2.051598, 1.855269, 10.407716], [4.109595, 3.65033, 9.61391], [4.113063, 0.9558, 8.626363], [6.15909, 2.734352, 7.60436], [2.052413, -0.042112, 7.034645], [4.115008, 1.766956, 5.715575], [6.144268, 3.621095, 16.635621], [-0.026884, 5.448423, 17.272578], [6.1454, 7.238899, 18.325448], [6.143602, 4.550231, 19.263415], [-0.006231, 6.366602, 20.112494], [-0.018088, 3.636952, 21.077721], [4.122463, 6.459695, 0.969439], [6.167043, 8.270426, 1.813736], [6.173602, 5.582232, 2.801869], [4.119255, 7.357328, 3.823607], [4.120605, 4.601578, 4.432167], [6.149224, 6.414286, 15.322484], [-0.105699, 8.255805, 13.970484], [4.110193, 5.486748, 13.380446], [6.152317, 7.26621, 12.311562], [6.155768, 4.594713, 11.389016], [4.090385, 6.409443, 10.51451], [6.156118, 8.215868, 9.599584], [6.158836, 5.537357, 8.666951], [0.004081, 7.319522, 7.647645], [4.107073, 4.565294, 7.037376], [6.166683, 6.368421, 5.734666], [-0.08985, 8.214561, 16.664598], [2.038719, 0.940344, 17.543327], [-0.031918, 2.697068, 18.332575], [-0.042113, -0.037061, 19.295957], [2.038085, 1.808801, 20.199605], [2.036325, -0.961333, 21.041687], [6.178812, 1.872597, 0.998271], [0.017976, 3.689177, 1.840119], [0.020047, 0.983418, 2.797773], [6.171275, 2.771347, 3.834612], [6.170129, 0.002859, 4.402054], [0.00993, 1.857452, 15.314973], [2.047576, 3.652758, 14.000712], [6.153134, 0.95619, 13.320432], [-0.023472, 2.733903, 12.317225], [-0.034168, 0.012343, 11.341909], [6.156302, 1.837527, 10.458716], [-0.00575, 3.651116, 9.609991], [-0.007535, 0.955068, 8.627624], [2.05375, 2.736755, 7.59205], [6.157838, -0.043042, 7.011821], [0.005469, 1.765225, 5.717484], [2.039591, 3.624255, 16.645061], [4.107255, 5.447708, 17.272925], [2.039075, 7.246938, 18.27901], [2.038399, 4.551004, 19.254619], [4.082625, 6.366309, 20.109792], [4.092753, 3.637203, 21.078381], [0.018679, 6.462569, 0.97349], [2.077903, 8.272093, 1.821322], [2.06907, 5.580722, 2.801204], [0.015707, 7.36026, 3.821098], [0.015949, 4.598557, 4.421707], [2.043456, 6.256001, 15.330741], [4.201813, 8.258148, 13.973725], [-0.013778, 5.487204, 13.377646], [2.050835, 7.285841, 12.381279], [2.050311, 4.597892, 11.396702], [0.011372, 6.410336, 10.516086], [2.052045, 8.232515, 9.64067], [2.05129, 5.538611, 8.665096], [4.103574, 7.319387, 7.646135], [-0.001355, 4.565382, 7.029502], [2.058648, 6.367303, 5.734379], [2.044724, -0.232082, 15.300446]]}, "relaxed_by_dft_angstrom": {"symbols": ["Ag", "Ag", "Ag", "Ag", "Ag", "Ag", "Ag", "Ag", "Ag", "Ag", "Ag", "Ag", "Ag", "Ag", "Ag", "Ag", "Ag", "Ag", "Ag", "Ag", "Ag", "Ag", "Ag", "Ag", "Ag", "Ag", "Ag", "Ag", "Ag", "Ag", "Ag", "Ag", "Ag", "Ag", "Ag", "Ag", "Ag", "Ag", "Ag", "Ag", "Ag", "Ag", "Ag", "Ag", "Ag", "Ag", "Ag", "Ag", "Ag", "Ag", "Ag", "Ag", "Ag", "Ag", "Ag", "Ag", "Ag", "Ag", "Ag", "Ag", "Ag", "Ag", "Ag", "Ag", "Ag", "Ag", "Ag", "Ag", "Ag", "Ag", "Ag", "Ag", "Ag", "Ag", "Ag", "Ag", "Ag", "Ag", "Ag", "Ag", "Ag", "Ag", "Ag", "Ag", "Ag", "Ag", "Ag", "Ag", "Ga"], "cell": [[8.2096, 0.0, 0.0], [0.0, 9.178612, 0.0], [-2.086607, -0.99435, 21.018016]], "positions": [[4.179013, 8.210715, 16.666333], [6.144275, 0.907721, 17.312569], [4.107973, 2.694385, 18.330644], [4.114777, -0.041362, 19.296473], [6.142673, 1.788155, 20.153537], [6.142552, -0.973405, 21.078495], [2.066791, 1.873926, 1.002583], [4.121132, 3.692474, 1.856318], [4.117765, 0.988373, 2.792454], [2.068816, 2.778111, 3.856552], [2.069482, 0.00426, 4.420717], [4.101062, 1.852579, 15.313661], [6.153787, 3.671644, 14.018692], [2.050734, 0.973861, 13.081054], [4.122524, 2.735035, 12.316076], [4.132036, 0.011079, 11.342006], [2.051435, 1.852489, 10.406441], [4.105713, 3.648541, 9.611427], [4.112015, 0.957273, 8.623313], [6.158803, 2.739237, 7.59234], [2.054985, -0.038468, 7.029823], [4.116627, 1.778709, 5.715394], [6.144639, 3.628445, 16.634772], [-0.01789, 5.446831, 17.265052], [6.145577, 7.232027, 18.32753], [6.142973, 4.546942, 19.26744], [-0.00267, 6.364811, 20.112678], [-0.01635, 3.63433, 21.079845], [4.122002, 6.457023, 0.973134], [6.167123, 8.271029, 1.816737], [6.174208, 5.584058, 2.805356], [4.119109, 7.367735, 3.830131], [4.119634, 4.609095, 4.433176], [6.149348, 6.392097, 15.32217], [-0.116233, 8.253124, 13.974966], [4.103612, 5.484699, 13.380167], [6.152953, 7.260934, 12.308561], [6.156294, 4.593294, 11.383417], [4.088021, 6.407487, 10.513062], [6.155772, 8.215135, 9.603171], [6.15763, 5.537311, 8.662585], [0.005019, 7.327002, 7.638429], [4.106264, 4.569947, 7.03212], [6.166276, 6.382899, 5.733877], [-0.096661, 8.215107, 16.664645], [2.03827, 0.93283, 17.537774], [-0.030936, 2.695603, 18.329828], [-0.039266, -0.040198, 19.296553], [2.03666, 1.804586, 20.196807], [2.035985, -0.961626, 21.046514], [6.17793, 1.872361, 1.00329], [0.017847, 3.688705, 1.842834], [0.020513, 0.989067, 2.803343], [6.170403, 2.780548, 3.848926], [6.171449, 0.009318, 4.40781], [-0.012808, 1.853302, 15.314815], [2.051051, 3.639693, 14.005645], [6.154511, 0.95862, 13.312072], [-0.021899, 2.735452, 12.316888], [-0.029961, 0.011417, 11.342378], [6.156464, 1.835766, 10.453121], [-0.001732, 3.648538, 9.609556], [-0.006859, 0.956034, 8.621816], [2.05417, 2.742421, 7.579329], [6.154882, -0.039431, 7.011962], [0.005373, 1.774923, 5.715725], [2.039807, 3.611294, 16.641521], [4.098268, 5.445215, 17.269493], [2.038909, 7.247557, 18.275819], [2.037551, 4.549748, 19.252915], [4.079616, 6.363281, 20.112039], [4.089382, 3.63314, 21.079676], [0.018834, 6.461255, 0.977042], [2.077693, 8.273189, 1.820669], [2.068701, 5.584757, 2.805907], [0.016178, 7.369471, 3.826639], [0.015841, 4.605908, 4.426105], [2.045357, 6.225968, 15.330295], [4.213182, 8.255791, 13.97622], [-0.004765, 5.483254, 13.378692], [2.050038, 7.292381, 12.385233], [2.050125, 4.600052, 11.398219], [0.013458, 6.40803, 10.51133], [2.052546, 8.23099, 9.64044], [2.051713, 5.538106, 8.662096], [4.101686, 7.324833, 7.63988], [-0.000847, 4.570898, 7.027637], [2.060272, 6.385121, 5.734533], [2.045354, -0.247212, 15.297401]]}}, {"cell": "Σ5(210) tilt boundary with one Ga", "site": "in place of one Ag, 0.0 Å from site 6, 12 neighbours at 2.68–3.11 Å and the next at 4.03", "energy_from_the_grain_eV": -0.009, "k_mesh": [4, 4, 2], "energy_eV": -665327.5514805237, "stress_GPa": [[1.3162, 0.0131, -0.0345], [0.0131, 1.3541, 0.0712], [-0.0345, 0.0712, 0.0769]], "total_site_moment_bohr_magnetons": 0.0, "start_made_by": "relaxation in the learned potential PET-OMat", "start_angstrom": {"symbols": ["Ag", "Ag", "Ag", "Ag", "Ag", "Ag", "Ag", "Ag", "Ag", "Ag", "Ag", "Ag", "Ag", "Ag", "Ag", "Ag", "Ag", "Ag", "Ag", "Ag", "Ag", "Ag", "Ag", "Ag", "Ag", "Ag", "Ag", "Ag", "Ag", "Ag", "Ag", "Ag", "Ag", "Ag", "Ag", "Ag", "Ag", "Ag", "Ag", "Ag", "Ag", "Ag", "Ag", "Ag", "Ag", "Ag", "Ag", "Ag", "Ag", "Ag", "Ag", "Ag", "Ag", "Ag", "Ag", "Ag", "Ag", "Ag", "Ag", "Ag", "Ag", "Ag", "Ag", "Ag", "Ag", "Ag", "Ag", "Ag", "Ag", "Ag", "Ag", "Ag", "Ag", "Ga", "Ag", "Ag", "Ag", "Ag", "Ag", "Ag", "Ag", "Ag", "Ag", "Ag", "Ag", "Ag", "Ag", "Ag"], "cell": [[8.2096, 0.0, 0.0], [0.0, 9.178612, 0.0], [-2.086607, -0.99435, 21.018016]], "positions": [[4.087972, 8.272339, 16.634894], [6.140606, 0.92293, 17.245126], [4.088065, 2.703807, 18.280994], [4.087179, -0.006487, 19.243356], [6.137278, 1.806647, 20.101806], [6.145227, -0.946401, 21.043008], [2.067333, 1.865589, 0.964972], [4.109838, 3.699464, 1.811818], [4.128044, 0.987664, 2.774621], [2.064555, 2.756021, 3.820559], [2.064796, -0.057261, 4.323083], [4.095095, 1.89127, 15.323385], [6.154922, 3.686638, 14.016514], [2.048443, 0.921701, 13.399695], [4.102989, 2.693986, 12.379411], [4.097464, -0.003819, 11.397092], [2.05124, 1.803608, 10.523667], [4.105246, 3.606003, 9.646122], [4.093648, 0.910014, 8.657281], [6.157667, 2.67907, 7.644259], [2.052537, -0.07632, 6.97109], [4.099103, 1.738286, 5.718222], [6.139204, 3.687645, 16.640889], [-0.015068, 5.512126, 17.26018], [6.13965, 7.290063, 18.277222], [6.138005, 4.587948, 19.252298], [-0.018109, 6.402232, 20.112447], [-0.018762, 3.629867, 21.03822], [4.101342, 6.491875, 0.977456], [6.171803, 8.281096, 1.822686], [6.170061, 5.559072, 2.78079], [4.161954, 7.340629, 3.852715], [4.104562, 4.580625, 4.416927], [6.149811, 6.480281, 15.32348], [-0.002353, 8.276685, 14.005815], [4.099049, 5.509828, 13.402022], [6.152861, 7.283734, 12.375622], [6.15517, 4.584406, 11.405346], [4.098452, 6.392136, 10.522555], [6.154937, 8.196945, 9.645758], [6.156987, 5.500824, 8.674406], [0.00743, 7.277752, 7.650152], [4.106307, 4.504935, 7.038993], [6.162965, 6.314705, 5.75126], [-0.017242, 8.269438, 16.629857], [2.037352, 0.92248, 17.244641], [-0.016945, 2.70759, 18.274904], [-0.017246, 0.006515, 19.226219], [2.036573, 1.806743, 20.101706], [2.026954, -0.946266, 21.042733], [6.172194, 1.891481, 0.955404], [0.023416, 3.699146, 1.811587], [0.003469, 0.987667, 2.774556], [6.168744, 2.772028, 3.818365], [6.169785, 0.023199, 4.426809], [-0.011778, 1.891025, 15.323427], [2.046176, 3.686625, 14.016122], [6.15174, 0.919084, 13.39535], [-0.004406, 2.691753, 12.378677], [0.001949, -0.004082, 11.395311], [6.154796, 1.798116, 10.517934], [-0.003345, 3.60504, 9.645335], [0.010069, 0.909306, 8.657915], [2.05223, 2.684259, 7.645393], [6.156205, -0.086617, 7.042836], [0.016264, 1.737906, 5.717994], [2.037769, 3.687006, 16.640074], [4.089352, 5.512017, 17.250809], [2.036412, 7.289896, 18.276425], [2.036333, 4.587695, 19.252248], [4.086214, 6.400216, 20.110264], [4.086498, 3.656289, 21.045804], [0.033058, 6.491951, 0.977952], [2.066009, 8.288922, 1.77166], [2.06533, 5.632423, 2.794501], [-0.033272, 7.339798, 3.856009], [0.025087, 4.579765, 4.417105], [2.040363, 6.480327, 15.322675], [4.099947, 8.276539, 14.010162], [-0.003481, 5.511263, 13.395974], [2.050531, 7.287217, 12.367723], [2.049883, 4.583339, 11.406371], [0.00178, 6.392951, 10.521951], [2.051835, 8.205717, 9.613992], [2.052133, 5.494131, 8.673865], [4.098707, 7.276177, 7.650649], [-0.002528, 4.506411, 7.039442], [2.057824, 6.328649, 5.742909]]}, "relaxed_by_dft_angstrom": {"symbols": ["Ag", "Ag", "Ag", "Ag", "Ag", "Ag", "Ag", "Ag", "Ag", "Ag", "Ag", "Ag", "Ag", "Ag", "Ag", "Ag", "Ag", "Ag", "Ag", "Ag", "Ag", "Ag", "Ag", "Ag", "Ag", "Ag", "Ag", "Ag", "Ag", "Ag", "Ag", "Ag", "Ag", "Ag", "Ag", "Ag", "Ag", "Ag", "Ag", "Ag", "Ag", "Ag", "Ag", "Ag", "Ag", "Ag", "Ag", "Ag", "Ag", "Ag", "Ag", "Ag", "Ag", "Ag", "Ag", "Ag", "Ag", "Ag", "Ag", "Ag", "Ag", "Ag", "Ag", "Ag", "Ag", "Ag", "Ag", "Ag", "Ag", "Ag", "Ag", "Ag", "Ag", "Ga", "Ag", "Ag", "Ag", "Ag", "Ag", "Ag", "Ag", "Ag", "Ag", "Ag", "Ag", "Ag", "Ag", "Ag"], "cell": [[8.2096, 0.0, 0.0], [0.0, 9.178612, 0.0], [-2.086607, -0.99435, 21.018016]], "positions": [[4.087972, 8.272339, 16.634894], [6.140606, 0.92293, 17.245126], [4.088065, 2.703807, 18.280994], [4.087179, -0.006487, 19.243356], [6.137278, 1.806647, 20.101806], [6.145227, -0.946401, 21.043008], [2.067333, 1.865589, 0.964972], [4.109838, 3.699464, 1.811818], [4.128044, 0.987664, 2.774621], [2.064555, 2.756021, 3.820559], [2.064796, -0.057261, 4.323083], [4.095095, 1.89127, 15.323385], [6.154922, 3.686638, 14.016514], [2.048443, 0.921701, 13.399695], [4.102989, 2.693986, 12.379411], [4.097464, -0.003819, 11.397092], [2.05124, 1.803608, 10.523667], [4.105246, 3.606003, 9.646122], [4.093648, 0.910014, 8.657281], [6.157667, 2.67907, 7.644259], [2.052537, -0.07632, 6.97109], [4.099103, 1.738286, 5.718222], [6.139204, 3.687645, 16.640889], [-0.015068, 5.512126, 17.26018], [6.13965, 7.290063, 18.277222], [6.138005, 4.587948, 19.252298], [-0.018109, 6.402232, 20.112447], [-0.018762, 3.629867, 21.03822], [4.101342, 6.491875, 0.977456], [6.171803, 8.281096, 1.822686], [6.170061, 5.559072, 2.78079], [4.161954, 7.340629, 3.852715], [4.104562, 4.580625, 4.416927], [6.149811, 6.480281, 15.32348], [-0.002353, 8.276685, 14.005815], [4.099049, 5.509828, 13.402022], [6.152861, 7.283734, 12.375622], [6.15517, 4.584406, 11.405346], [4.098452, 6.392136, 10.522555], [6.154937, 8.196945, 9.645758], [6.156987, 5.500824, 8.674406], [0.00743, 7.277752, 7.650152], [4.106307, 4.504935, 7.038993], [6.162965, 6.314705, 5.75126], [-0.017242, 8.269438, 16.629857], [2.037352, 0.92248, 17.244641], [-0.016945, 2.70759, 18.274904], [-0.017246, 0.006515, 19.226219], [2.036573, 1.806743, 20.101706], [2.026954, -0.946266, 21.042733], [6.172194, 1.891481, 0.955404], [0.023416, 3.699146, 1.811587], [0.003469, 0.987667, 2.774556], [6.168744, 2.772028, 3.818365], [6.169785, 0.023199, 4.426809], [-0.011778, 1.891025, 15.323427], [2.046176, 3.686625, 14.016122], [6.15174, 0.919084, 13.39535], [-0.004406, 2.691753, 12.378677], [0.001949, -0.004082, 11.395311], [6.154796, 1.798116, 10.517934], [-0.003345, 3.60504, 9.645335], [0.010069, 0.909306, 8.657915], [2.05223, 2.684259, 7.645393], [6.156205, -0.086617, 7.042836], [0.016264, 1.737906, 5.717994], [2.037769, 3.687006, 16.640074], [4.089352, 5.512017, 17.250809], [2.036412, 7.289896, 18.276425], [2.036333, 4.587695, 19.252248], [4.086214, 6.400216, 20.110264], [4.086498, 3.656289, 21.045804], [0.033058, 6.491951, 0.977952], [2.066009, 8.288922, 1.77166], [2.06533, 5.632423, 2.794501], [-0.033272, 7.339798, 3.856009], [0.025087, 4.579765, 4.417105], [2.040363, 6.480327, 15.322675], [4.099947, 8.276539, 14.010162], [-0.003481, 5.511263, 13.395974], [2.050531, 7.287217, 12.367723], [2.049883, 4.583339, 11.406371], [0.00178, 6.392951, 10.521951], [2.051835, 8.205717, 9.613992], [2.052133, 5.494131, 8.673865], [4.098707, 7.276177, 7.650649], [-0.002528, 4.506411, 7.039442], [2.057824, 6.328649, 5.742909]]}}, {"cell": "clean Σ9(221) tilt boundary", "dft_version": "0.2.0", "k_mesh": [4, 4, 2], "energy_eV": -729973.9654584253, "stress_GPa": [[0.9094, 0.0, -0.0], [0.0, -0.1898, 0.0012], [-0.0, 0.0012, -0.1653]], "total_site_moment_bohr_magnetons": 0.0, "start_made_by": "relaxation in the learned potential PET-OMat", "start_angstrom": {"symbols": ["Ag", "Ag", "Ag", "Ag", "Ag", "Ag", "Ag", "Ag", "Ag", "Ag", "Ag", "Ag", "Ag", "Ag", "Ag", "Ag", "Ag", "Ag", "Ag", "Ag", "Ag", "Ag", "Ag", "Ag", "Ag", "Ag", "Ag", "Ag", "Ag", "Ag", "Ag", "Ag", "Ag", "Ag", "Ag", "Ag", "Ag", "Ag", "Ag", "Ag", "Ag", "Ag", "Ag", "Ag", "Ag", "Ag", "Ag", "Ag", "Ag", "Ag", "Ag", "Ag", "Ag", "Ag", "Ag", "Ag", "Ag", "Ag", "Ag", "Ag", "Ag", "Ag", "Ag", "Ag", "Ag", "Ag", "Ag", "Ag", "Ag", "Ag", "Ag", "Ag", "Ag", "Ag", "Ag", "Ag", "Ag", "Ag", "Ag", "Ag", "Ag", "Ag", "Ag", "Ag", "Ag", "Ag", "Ag", "Ag", "Ag", "Ag", "Ag", "Ag", "Ag", "Ag", "Ag", "Ag"], "cell": [[8.707596, 0.0, -0.0], [-0.0, 8.707596, -0.0], [0.0, -0.87076, 22.539511]], "positions": [[0.721107, 5.164327, 16.982692], [2.172373, 0.85327, 18.207372], [0.721107, 3.188183, 18.85959], [2.172373, 5.669962, 19.395938], [0.721107, -0.659623, 20.12996], [2.172373, 1.745143, 20.911504], [0.721107, 4.210205, 21.51801], [2.172373, 6.636723, 22.15543], [0.721107, 1.18628, 0.41057], [2.172373, 3.612797, 1.04799], [0.721107, 6.07786, 1.654497], [2.172373, 8.482626, 2.43604], [0.721107, 2.153041, 3.170062], [2.172373, 4.634819, 3.706411], [0.721107, 6.969732, 4.358628], [2.172373, 2.658675, 5.583309], [2.172373, 7.520952, 16.382705], [0.721107, 1.277627, 15.784224], [2.172373, 3.648886, 15.05628], [0.721107, 6.07953, 14.312937], [2.172373, -0.187838, 13.683051], [0.721107, 2.218915, 13.018023], [2.172373, 4.634779, 12.289835], [0.721107, 7.057175, 11.613167], [2.172373, 0.765828, 10.952833], [0.721107, 3.188224, 10.276165], [2.172373, 5.604088, 9.547977], [0.721107, 8.010841, 8.882949], [2.172373, 1.743473, 8.253064], [0.721107, 4.174116, 7.50972], [2.172373, 6.545376, 6.781776], [0.721107, 0.302051, 6.183296], [3.623639, 5.164327, 16.982692], [5.074905, 0.85327, 18.207372], [3.623639, 3.188183, 18.85959], [5.074905, 5.669962, 19.395938], [3.623639, -0.659623, 20.12996], [5.074905, 1.745143, 20.911504], [3.623639, 4.210205, 21.51801], [5.074905, 6.636723, 22.15543], [3.623639, 1.18628, 0.41057], [5.074905, 3.612797, 1.04799], [3.623639, 6.07786, 1.654497], [5.074905, 8.482626, 2.43604], [3.623639, 2.153041, 3.170062], [5.074905, 4.634819, 3.706411], [3.623639, 6.969732, 4.358628], [5.074905, 2.658675, 5.583309], [5.074905, 7.520952, 16.382705], [3.623639, 1.277627, 15.784224], [5.074905, 3.648886, 15.05628], [3.623639, 6.07953, 14.312937], [5.074905, -0.187838, 13.683051], [3.623639, 2.218915, 13.018023], [5.074905, 4.634779, 12.289835], [3.623639, 7.057175, 11.613167], [5.074905, 0.765828, 10.952833], [3.623639, 3.188224, 10.276165], [5.074905, 5.604088, 9.547977], [3.623639, 8.010841, 8.882949], [5.074905, 1.743473, 8.253064], [3.623639, 4.174116, 7.50972], [5.074905, 6.545376, 6.781776], [3.623639, 0.302051, 6.183296], [6.526171, 5.164327, 16.982692], [7.977437, 0.85327, 18.207372], [6.526171, 3.188183, 18.85959], [7.977437, 5.669962, 19.395938], [6.526171, -0.659623, 20.12996], [7.977437, 1.745143, 20.911504], [6.526171, 4.210205, 21.51801], [7.977437, 6.636723, 22.15543], [6.526171, 1.18628, 0.41057], [7.977437, 3.612797, 1.04799], [6.526171, 6.07786, 1.654497], [7.977437, 8.482626, 2.43604], [6.526171, 2.153041, 3.170062], [7.977437, 4.634819, 3.706411], [6.526171, 6.969732, 4.358628], [7.977437, 2.658675, 5.583309], [7.977437, 7.520952, 16.382705], [6.526171, 1.277627, 15.784224], [7.977437, 3.648886, 15.05628], [6.526171, 6.07953, 14.312937], [7.977437, -0.187838, 13.683051], [6.526171, 2.218915, 13.018023], [7.977437, 4.634779, 12.289835], [6.526171, 7.057175, 11.613167], [7.977437, 0.765828, 10.952833], [6.526171, 3.188224, 10.276165], [7.977437, 5.604088, 9.547977], [6.526171, 8.010841, 8.882949], [7.977437, 1.743473, 8.253064], [6.526171, 4.174116, 7.50972], [7.977437, 6.545376, 6.781776], [6.526171, 0.302051, 6.183296]]}, "relaxed_by_dft_angstrom": {"symbols": ["Ag", "Ag", "Ag", "Ag", "Ag", "Ag", "Ag", "Ag", "Ag", "Ag", "Ag", "Ag", "Ag", "Ag", "Ag", "Ag", "Ag", "Ag", "Ag", "Ag", "Ag", "Ag", "Ag", "Ag", "Ag", "Ag", "Ag", "Ag", "Ag", "Ag", "Ag", "Ag", "Ag", "Ag", "Ag", "Ag", "Ag", "Ag", "Ag", "Ag", "Ag", "Ag", "Ag", "Ag", "Ag", "Ag", "Ag", "Ag", "Ag", "Ag", "Ag", "Ag", "Ag", "Ag", "Ag", "Ag", "Ag", "Ag", "Ag", "Ag", "Ag", "Ag", "Ag", "Ag", "Ag", "Ag", "Ag", "Ag", "Ag", "Ag", "Ag", "Ag", "Ag", "Ag", "Ag", "Ag", "Ag", "Ag", "Ag", "Ag", "Ag", "Ag", "Ag", "Ag", "Ag", "Ag", "Ag", "Ag", "Ag", "Ag", "Ag", "Ag", "Ag", "Ag", "Ag", "Ag"], "cell": [[8.707596, 0.0, 0.0], [0.0, 8.707596, 0.0], [0.0, -0.87076, 22.539511]], "positions": [[0.721107, 5.164327, 16.982692], [2.172373, 0.85327, 18.207372], [0.721107, 3.188183, 18.85959], [2.172373, 5.669962, 19.395938], [0.721107, -0.659623, 20.12996], [2.172373, 1.745143, 20.911504], [0.721107, 4.210205, 21.51801], [2.172373, 6.636723, 22.15543], [0.721107, 1.18628, 0.41057], [2.172373, 3.612797, 1.04799], [0.721107, 6.07786, 1.654497], [2.172373, 8.482626, 2.43604], [0.721107, 2.153041, 3.170062], [2.172373, 4.634819, 3.706411], [0.721107, 6.969732, 4.358628], [2.172373, 2.658675, 5.583309], [2.172373, 7.520952, 16.382705], [0.721107, 1.277627, 15.784224], [2.172373, 3.648886, 15.05628], [0.721107, 6.07953, 14.312937], [2.172373, -0.187838, 13.683051], [0.721107, 2.218915, 13.018023], [2.172373, 4.634779, 12.289835], [0.721107, 7.057175, 11.613167], [2.172373, 0.765828, 10.952833], [0.721107, 3.188224, 10.276165], [2.172373, 5.604088, 9.547977], [0.721107, 8.010841, 8.882949], [2.172373, 1.743473, 8.253064], [0.721107, 4.174116, 7.50972], [2.172373, 6.545376, 6.781776], [0.721107, 0.302051, 6.183296], [3.623639, 5.164327, 16.982692], [5.074905, 0.85327, 18.207372], [3.623639, 3.188183, 18.85959], [5.074905, 5.669962, 19.395938], [3.623639, -0.659623, 20.12996], [5.074905, 1.745143, 20.911504], [3.623639, 4.210205, 21.51801], [5.074905, 6.636723, 22.15543], [3.623639, 1.18628, 0.41057], [5.074905, 3.612797, 1.04799], [3.623639, 6.07786, 1.654497], [5.074905, 8.482626, 2.43604], [3.623639, 2.153041, 3.170062], [5.074905, 4.634819, 3.706411], [3.623639, 6.969732, 4.358628], [5.074905, 2.658675, 5.583309], [5.074905, 7.520952, 16.382705], [3.623639, 1.277627, 15.784224], [5.074905, 3.648886, 15.05628], [3.623639, 6.07953, 14.312937], [5.074905, -0.187838, 13.683051], [3.623639, 2.218915, 13.018023], [5.074905, 4.634779, 12.289835], [3.623639, 7.057175, 11.613167], [5.074905, 0.765828, 10.952833], [3.623639, 3.188224, 10.276165], [5.074905, 5.604088, 9.547977], [3.623639, 8.010841, 8.882949], [5.074905, 1.743473, 8.253064], [3.623639, 4.174116, 7.50972], [5.074905, 6.545376, 6.781776], [3.623639, 0.302051, 6.183296], [6.526171, 5.164327, 16.982692], [7.977437, 0.85327, 18.207372], [6.526171, 3.188183, 18.85959], [7.977437, 5.669962, 19.395938], [6.526171, -0.659623, 20.12996], [7.977437, 1.745143, 20.911504], [6.526171, 4.210205, 21.51801], [7.977437, 6.636723, 22.15543], [6.526171, 1.18628, 0.41057], [7.977437, 3.612797, 1.04799], [6.526171, 6.07786, 1.654497], [7.977437, 8.482626, 2.43604], [6.526171, 2.153041, 3.170062], [7.977437, 4.634819, 3.706411], [6.526171, 6.969732, 4.358628], [7.977437, 2.658675, 5.583309], [7.977437, 7.520952, 16.382705], [6.526171, 1.277627, 15.784224], [7.977437, 3.648886, 15.05628], [6.526171, 6.07953, 14.312937], [7.977437, -0.187838, 13.683051], [6.526171, 2.218915, 13.018023], [7.977437, 4.634779, 12.289835], [6.526171, 7.057175, 11.613167], [7.977437, 0.765828, 10.952833], [6.526171, 3.188224, 10.276165], [7.977437, 5.604088, 9.547977], [6.526171, 8.010841, 8.882949], [7.977437, 1.743473, 8.253064], [6.526171, 4.174116, 7.50972], [7.977437, 6.545376, 6.781776], [6.526171, 0.302051, 6.183296]]}}, {"cell": "Σ9(221) tilt boundary with one Ga", "site": "in place of one Ag, 0.1 Å from site 1, with like sites only 2.90 Å apart, 10 neighbours at 2.63–2.92 Å and the next at 4.02", "energy_from_the_grain_eV": -0.102, "k_mesh": [4, 4, 2], "energy_eV": -726160.3672903422, "stress_GPa": [[0.9456, -0.0, -0.0], [-0.0, -0.1012, -0.0203], [-0.0, -0.0203, 0.2473]], "total_site_moment_bohr_magnetons": 0.0, "start_made_by": "relaxation in the learned potential PET-OMat", "start_angstrom": {"symbols": ["Ag", "Ag", "Ag", "Ag", "Ag", "Ag", "Ag", "Ag", "Ag", "Ag", "Ag", "Ag", "Ag", "Ag", "Ag", "Ga", "Ag", "Ag", "Ag", "Ag", "Ag", "Ag", "Ag", "Ag", "Ag", "Ag", "Ag", "Ag", "Ag", "Ag", "Ag", "Ag", "Ag", "Ag", "Ag", "Ag", "Ag", "Ag", "Ag", "Ag", "Ag", "Ag", "Ag", "Ag", "Ag", "Ag", "Ag", "Ag", "Ag", "Ag", "Ag", "Ag", "Ag", "Ag", "Ag", "Ag", "Ag", "Ag", "Ag", "Ag", "Ag", "Ag", "Ag", "Ag", "Ag", "Ag", "Ag", "Ag", "Ag", "Ag", "Ag", "Ag", "Ag", "Ag", "Ag", "Ag", "Ag", "Ag", "Ag", "Ag", "Ag", "Ag", "Ag", "Ag", "Ag", "Ag", "Ag", "Ag", "Ag", "Ag", "Ag", "Ag", "Ag", "Ag", "Ag", "Ag"], "cell": [[8.707596, 0.0, 0.0], [0.0, 8.707596, 0.0], [0.0, -0.87076, 22.539511]], "positions": [[0.723292, 5.165947, 16.991109], [2.173317, 0.851704, 18.218798], [0.72282, 3.186316, 18.876494], [2.173317, 5.662073, 19.414535], [0.723496, -0.66476, 20.147355], [2.173317, 1.738753, 20.937268], [0.724843, 4.19291, 21.544649], [2.173317, 6.624398, 22.176439], [0.723353, 1.181379, 0.435949], [2.173317, 3.593777, 1.111257], [0.734871, 6.044466, 1.684396], [2.173317, 8.458607, 2.442479], [0.728861, 2.112701, 3.23666], [2.173317, 4.568353, 3.857059], [0.723123, 6.95124, 4.364145], [2.173317, 2.61186, 5.609616], [2.173317, 7.526539, 16.380111], [0.722599, 1.285121, 15.787296], [2.173317, 3.65928, 15.051761], [0.722903, 6.089601, 14.311378], [2.173317, -0.172876, 13.675262], [0.722917, 2.234672, 13.010285], [2.173317, 4.651794, 12.277947], [0.722877, 7.076914, 11.604637], [2.173317, 0.792404, 10.933306], [0.724556, 3.211336, 10.253898], [2.173317, 5.628142, 9.533083], [0.721209, 8.044099, 8.868802], [2.173317, 1.772181, 8.212302], [0.742678, 4.205925, 7.44828], [2.173317, 6.604768, 6.786898], [0.726989, 0.344702, 6.122485], [3.623342, 5.165947, 16.991109], [5.074715, 0.84871, 18.216018], [3.623814, 3.186316, 18.876494], [5.074529, 5.661575, 19.410809], [3.623138, -0.66476, 20.147355], [5.075378, 1.734579, 20.924169], [3.621792, 4.19291, 21.544649], [5.070352, 6.621823, 22.171934], [3.623282, 1.181379, 0.435949], [5.073841, 3.590216, 1.068567], [3.611763, 6.044466, 1.684396], [5.072204, 8.466995, 2.443069], [3.617773, 2.112701, 3.23666], [5.085008, 4.63238, 3.70575], [3.623511, 6.95124, 4.364145], [5.087422, 2.686577, 5.59487], [5.075664, 7.524374, 16.380131], [3.624036, 1.285121, 15.787296], [5.075208, 3.659234, 15.054449], [3.623731, 6.089601, 14.311378], [5.07527, -0.174945, 13.680261], [3.623717, 2.234672, 13.010285], [5.072677, 4.65093, 12.282009], [3.623758, 7.076914, 11.604637], [5.075592, 0.786164, 10.949156], [3.622078, 3.211336, 10.253898], [5.066559, 5.622058, 9.53443], [3.625425, 8.044099, 8.868802], [5.080454, 1.76523, 8.25214], [3.603956, 4.205925, 7.44828], [5.07442, 6.581879, 6.787453], [3.619645, 0.344702, 6.122485], [6.527115, 5.16738, 16.990126], [7.979516, 0.84871, 18.216018], [6.527115, 3.18448, 18.868863], [7.979701, 5.661575, 19.410809], [6.527115, -0.66996, 20.142626], [7.978852, 1.734579, 20.924169], [6.527115, 4.194597, 21.532397], [7.983878, 6.621823, 22.171934], [6.527115, 1.170126, 0.419692], [7.980389, 3.590216, 1.068567], [6.527115, 6.068012, 1.659505], [7.982026, 8.466995, 2.443069], [6.527115, 2.132097, 3.182052], [7.969222, 4.63238, 3.70575], [6.527115, 6.972163, 4.365661], [7.966808, 2.686577, 5.59487], [7.978567, 7.524374, 16.380131], [6.527115, 1.285033, 15.789477], [7.979022, 3.659234, 15.054449], [6.527115, 6.087756, 14.310664], [7.97896, -0.174945, 13.680261], [6.527115, 2.233914, 13.017975], [7.981553, 4.65093, 12.282009], [6.527115, 7.071199, 11.607348], [7.978638, 0.786164, 10.949156], [6.527115, 3.212059, 10.275909], [7.987671, 5.622058, 9.53443], [6.527115, 8.031087, 8.883488], [7.973776, 1.76523, 8.25214], [6.527115, 4.206739, 7.513029], [7.97981, 6.581879, 6.787453], [6.527115, 0.319045, 6.173795]]}, "relaxed_by_dft_angstrom": {"symbols": ["Ag", "Ag", "Ag", "Ag", "Ag", "Ag", "Ag", "Ag", "Ag", "Ag", "Ag", "Ag", "Ag", "Ag", "Ag", "Ga", "Ag", "Ag", "Ag", "Ag", "Ag", "Ag", "Ag", "Ag", "Ag", "Ag", "Ag", "Ag", "Ag", "Ag", "Ag", "Ag", "Ag", "Ag", "Ag", "Ag", "Ag", "Ag", "Ag", "Ag", "Ag", "Ag", "Ag", "Ag", "Ag", "Ag", "Ag", "Ag", "Ag", "Ag", "Ag", "Ag", "Ag", "Ag", "Ag", "Ag", "Ag", "Ag", "Ag", "Ag", "Ag", "Ag", "Ag", "Ag", "Ag", "Ag", "Ag", "Ag", "Ag", "Ag", "Ag", "Ag", "Ag", "Ag", "Ag", "Ag", "Ag", "Ag", "Ag", "Ag", "Ag", "Ag", "Ag", "Ag", "Ag", "Ag", "Ag", "Ag", "Ag", "Ag", "Ag", "Ag", "Ag", "Ag", "Ag", "Ag"], "cell": [[8.707596, 0.0, 0.0], [0.0, 8.707596, 0.0], [0.0, -0.87076, 22.539511]], "positions": [[0.723292, 5.165947, 16.991109], [2.173317, 0.851704, 18.218798], [0.72282, 3.186316, 18.876494], [2.173317, 5.662073, 19.414535], [0.723496, -0.66476, 20.147355], [2.173317, 1.738753, 20.937268], [0.724843, 4.19291, 21.544649], [2.173317, 6.624398, 22.176439], [0.723353, 1.181379, 0.435949], [2.173317, 3.593777, 1.111257], [0.734871, 6.044466, 1.684396], [2.173317, 8.458607, 2.442479], [0.728861, 2.112701, 3.23666], [2.173317, 4.568353, 3.857059], [0.723123, 6.95124, 4.364145], [2.173317, 2.61186, 5.609616], [2.173317, 7.526539, 16.380111], [0.722599, 1.285121, 15.787296], [2.173317, 3.65928, 15.051761], [0.722903, 6.089601, 14.311378], [2.173317, -0.172876, 13.675262], [0.722917, 2.234672, 13.010285], [2.173317, 4.651794, 12.277947], [0.722877, 7.076914, 11.604637], [2.173317, 0.792404, 10.933306], [0.724556, 3.211336, 10.253898], [2.173317, 5.628142, 9.533083], [0.721209, 8.044099, 8.868802], [2.173317, 1.772181, 8.212302], [0.742678, 4.205925, 7.44828], [2.173317, 6.604768, 6.786898], [0.726989, 0.344702, 6.122485], [3.623342, 5.165947, 16.991109], [5.074715, 0.84871, 18.216018], [3.623814, 3.186316, 18.876494], [5.074529, 5.661575, 19.410809], [3.623138, -0.66476, 20.147355], [5.075378, 1.734579, 20.924169], [3.621792, 4.19291, 21.544649], [5.070352, 6.621823, 22.171934], [3.623282, 1.181379, 0.435949], [5.073841, 3.590216, 1.068567], [3.611763, 6.044466, 1.684396], [5.072204, 8.466995, 2.443069], [3.617773, 2.112701, 3.23666], [5.085008, 4.63238, 3.70575], [3.623511, 6.95124, 4.364145], [5.087422, 2.686577, 5.59487], [5.075664, 7.524374, 16.380131], [3.624036, 1.285121, 15.787296], [5.075208, 3.659234, 15.054449], [3.623731, 6.089601, 14.311378], [5.07527, -0.174945, 13.680261], [3.623717, 2.234672, 13.010285], [5.072677, 4.65093, 12.282009], [3.623758, 7.076914, 11.604637], [5.075592, 0.786164, 10.949156], [3.622078, 3.211336, 10.253898], [5.066559, 5.622058, 9.53443], [3.625425, 8.044099, 8.868802], [5.080454, 1.76523, 8.25214], [3.603956, 4.205925, 7.44828], [5.07442, 6.581879, 6.787453], [3.619645, 0.344702, 6.122485], [6.527115, 5.16738, 16.990126], [7.979516, 0.84871, 18.216018], [6.527115, 3.18448, 18.868863], [7.979701, 5.661575, 19.410809], [6.527115, -0.66996, 20.142626], [7.978852, 1.734579, 20.924169], [6.527115, 4.194597, 21.532397], [7.983878, 6.621823, 22.171934], [6.527115, 1.170126, 0.419692], [7.980389, 3.590216, 1.068567], [6.527115, 6.068012, 1.659505], [7.982026, 8.466995, 2.443069], [6.527115, 2.132097, 3.182052], [7.969222, 4.63238, 3.70575], [6.527115, 6.972163, 4.365661], [7.966808, 2.686577, 5.59487], [7.978567, 7.524374, 16.380131], [6.527115, 1.285033, 15.789477], [7.979022, 3.659234, 15.054449], [6.527115, 6.087756, 14.310664], [7.97896, -0.174945, 13.680261], [6.527115, 2.233914, 13.017975], [7.981553, 4.65093, 12.282009], [6.527115, 7.071199, 11.607348], [7.978638, 0.786164, 10.949156], [6.527115, 3.212059, 10.275909], [7.987671, 5.622058, 9.53443], [6.527115, 8.031087, 8.883488], [7.973776, 1.76523, 8.25214], [6.527115, 4.206739, 7.513029], [7.97981, 6.581879, 6.787453], [6.527115, 0.319045, 6.173795]]}}, {"cell": "Σ9(221) tilt boundary with one Ga", "site": "in place of one Ag, 0.1 Å from site 2, with like sites only 2.90 Å apart, 10 neighbours at 2.63–2.91 Å and the next at 3.79", "energy_from_the_grain_eV": 0.005, "k_mesh": [4, 4, 2], "energy_eV": -726160.2669373218, "stress_GPa": [[0.954, -0.0, -0.0], [-0.0, -0.0427, -0.0853], [-0.0, -0.0853, -0.0217]], "total_site_moment_bohr_magnetons": 0.0, "start_made_by": "relaxation in the learned potential PET-OMat", "start_angstrom": {"symbols": ["Ag", "Ag", "Ag", "Ag", "Ag", "Ag", "Ag", "Ag", "Ag", "Ag", "Ag", "Ag", "Ag", "Ag", "Ag", "Ag", "Ag", "Ag", "Ag", "Ag", "Ag", "Ag", "Ag", "Ag", "Ag", "Ag", "Ag", "Ag", "Ag", "Ag", "Ag", "Ag", "Ag", "Ag", "Ag", "Ag", "Ag", "Ag", "Ag", "Ag", "Ag", "Ag", "Ag", "Ag", "Ag", "Ag", "Ag", "Ag", "Ag", "Ag", "Ag", "Ag", "Ag", "Ag", "Ag", "Ag", "Ag", "Ag", "Ag", "Ag", "Ag", "Ag", "Ag", "Ag", "Ag", "Ag", "Ga", "Ag", "Ag", "Ag", "Ag", "Ag", "Ag", "Ag", "Ag", "Ag", "Ag", "Ag", "Ag", "Ag", "Ag", "Ag", "Ag", "Ag", "Ag", "Ag", "Ag", "Ag", "Ag", "Ag", "Ag", "Ag", "Ag", "Ag", "Ag", "Ag"], "cell": [[8.707596, 0.0, 0.0], [0.0, 8.707596, 0.0], [0.0, -0.87076, 22.539511]], "positions": [[0.73304, 5.141143, 16.964215], [2.173317, 0.910885, 18.192489], [0.717687, 3.233049, 18.885557], [2.173317, 5.715837, 19.380431], [0.714408, -0.616648, 20.091457], [2.173317, 1.772262, 20.911921], [0.728887, 4.25172, 21.531033], [2.173317, 6.683113, 22.13577], [0.720951, 1.218008, 0.401576], [2.173317, 3.640256, 1.052222], [0.723946, 6.110148, 1.654069], [2.173317, 8.511327, 2.428112], [0.721996, 2.177311, 3.167813], [2.173317, 4.657524, 3.714893], [0.721576, 6.996905, 4.354618], [2.173317, 2.664891, 5.584089], [2.173317, 7.513777, 16.423689], [0.719899, 1.230713, 15.766335], [2.173317, 3.610947, 15.047768], [0.719715, 6.067816, 14.333327], [2.173317, -0.220439, 13.686537], [0.720547, 2.184035, 13.011436], [2.173317, 4.615535, 12.30455], [0.72179, 7.034226, 11.621935], [2.173317, 0.742706, 10.951365], [0.721259, 3.175333, 10.287323], [2.173317, 5.590833, 9.555299], [0.722042, 7.996288, 8.885288], [2.173317, 1.739998, 8.260495], [0.72158, 4.170221, 7.51846], [2.173317, 6.53984, 6.776458], [0.721905, 0.307816, 6.196055], [3.613594, 5.141143, 16.964215], [5.097998, 0.963954, 18.185876], [3.628947, 3.233049, 18.885557], [5.071817, 5.704171, 19.379873], [3.632226, -0.616648, 20.091457], [5.075061, 1.78081, 20.915414], [3.617747, 4.25172, 21.531033], [5.075055, 6.676066, 22.138524], [3.625683, 1.218008, 0.401576], [5.076056, 3.643172, 1.054057], [3.622689, 6.110148, 1.654069], [5.075431, 8.510407, 2.425252], [3.624638, 2.177311, 3.167813], [5.076499, 4.657239, 3.712448], [3.625058, 6.996905, 4.354618], [5.076105, 2.665522, 5.584896], [5.095282, 7.483169, 16.491113], [3.626735, 1.230713, 15.766335], [5.068619, 3.60847, 15.044786], [3.626919, 6.067816, 14.333327], [5.076643, -0.234522, 13.704063], [3.626088, 2.184035, 13.011436], [5.07825, 4.61876, 12.309031], [3.624845, 7.034226, 11.621935], [5.07618, 0.738011, 10.956398], [3.625375, 3.175333, 10.287323], [5.076981, 5.591888, 9.558801], [3.624592, 7.996288, 8.885288], [5.075692, 1.738624, 8.262035], [3.625054, 4.170221, 7.51846], [5.076166, 6.540367, 6.778694], [3.624729, 0.307816, 6.196055], [6.527115, 4.997724, 17.039023], [7.956232, 0.963954, 18.185876], [6.527115, 3.212965, 18.976573], [7.982413, 5.704171, 19.379873], [6.527115, -0.63369, 20.093009], [7.979169, 1.78081, 20.915414], [6.527115, 4.24895, 21.521708], [7.979175, 6.676066, 22.138524], [6.527115, 1.21632, 0.401321], [7.978175, 3.643172, 1.054057], [6.527115, 6.111773, 1.654012], [7.978799, 8.510407, 2.425252], [6.527115, 2.174789, 3.169172], [7.977731, 4.657239, 3.712448], [6.527115, 6.999082, 4.355411], [7.978125, 2.665522, 5.584896], [7.958949, 7.483169, 16.491113], [6.527115, 1.225156, 15.744146], [7.985611, 3.60847, 15.044786], [6.527115, 6.046976, 14.385926], [7.977588, -0.234522, 13.704063], [6.527115, 2.183428, 13.008349], [7.975981, 4.61876, 12.309031], [6.527115, 7.029932, 11.640381], [7.97805, 0.738011, 10.956398], [6.527115, 3.174164, 10.287795], [7.977249, 5.591888, 9.558801], [6.527115, 7.994944, 8.89071], [7.978538, 1.738624, 8.262035], [6.527115, 4.169785, 7.520312], [7.978064, 6.540367, 6.778694], [6.527115, 0.308205, 6.199332]]}, "relaxed_by_dft_angstrom": {"symbols": ["Ag", "Ag", "Ag", "Ag", "Ag", "Ag", "Ag", "Ag", "Ag", "Ag", "Ag", "Ag", "Ag", "Ag", "Ag", "Ag", "Ag", "Ag", "Ag", "Ag", "Ag", "Ag", "Ag", "Ag", "Ag", "Ag", "Ag", "Ag", "Ag", "Ag", "Ag", "Ag", "Ag", "Ag", "Ag", "Ag", "Ag", "Ag", "Ag", "Ag", "Ag", "Ag", "Ag", "Ag", "Ag", "Ag", "Ag", "Ag", "Ag", "Ag", "Ag", "Ag", "Ag", "Ag", "Ag", "Ag", "Ag", "Ag", "Ag", "Ag", "Ag", "Ag", "Ag", "Ag", "Ag", "Ag", "Ga", "Ag", "Ag", "Ag", "Ag", "Ag", "Ag", "Ag", "Ag", "Ag", "Ag", "Ag", "Ag", "Ag", "Ag", "Ag", "Ag", "Ag", "Ag", "Ag", "Ag", "Ag", "Ag", "Ag", "Ag", "Ag", "Ag", "Ag", "Ag", "Ag"], "cell": [[8.707596, 0.0, 0.0], [0.0, 8.707596, 0.0], [0.0, -0.87076, 22.539511]], "positions": [[0.73304, 5.141143, 16.964215], [2.173317, 0.910885, 18.192489], [0.717687, 3.233049, 18.885557], [2.173317, 5.715837, 19.380431], [0.714408, -0.616648, 20.091457], [2.173317, 1.772262, 20.911921], [0.728887, 4.25172, 21.531033], [2.173317, 6.683113, 22.13577], [0.720951, 1.218008, 0.401576], [2.173317, 3.640256, 1.052222], [0.723946, 6.110148, 1.654069], [2.173317, 8.511327, 2.428112], [0.721996, 2.177311, 3.167813], [2.173317, 4.657524, 3.714893], [0.721576, 6.996905, 4.354618], [2.173317, 2.664891, 5.584089], [2.173317, 7.513777, 16.423689], [0.719899, 1.230713, 15.766335], [2.173317, 3.610947, 15.047768], [0.719715, 6.067816, 14.333327], [2.173317, -0.220439, 13.686537], [0.720547, 2.184035, 13.011436], [2.173317, 4.615535, 12.30455], [0.72179, 7.034226, 11.621935], [2.173317, 0.742706, 10.951365], [0.721259, 3.175333, 10.287323], [2.173317, 5.590833, 9.555299], [0.722042, 7.996288, 8.885288], [2.173317, 1.739998, 8.260495], [0.72158, 4.170221, 7.51846], [2.173317, 6.53984, 6.776458], [0.721905, 0.307816, 6.196055], [3.613594, 5.141143, 16.964215], [5.097998, 0.963954, 18.185876], [3.628947, 3.233049, 18.885557], [5.071817, 5.704171, 19.379873], [3.632226, -0.616648, 20.091457], [5.075061, 1.78081, 20.915414], [3.617747, 4.25172, 21.531033], [5.075055, 6.676066, 22.138524], [3.625683, 1.218008, 0.401576], [5.076056, 3.643172, 1.054057], [3.622689, 6.110148, 1.654069], [5.075431, 8.510407, 2.425252], [3.624638, 2.177311, 3.167813], [5.076499, 4.657239, 3.712448], [3.625058, 6.996905, 4.354618], [5.076105, 2.665522, 5.584896], [5.095282, 7.483169, 16.491113], [3.626735, 1.230713, 15.766335], [5.068619, 3.60847, 15.044786], [3.626919, 6.067816, 14.333327], [5.076643, -0.234522, 13.704063], [3.626088, 2.184035, 13.011436], [5.07825, 4.61876, 12.309031], [3.624845, 7.034226, 11.621935], [5.07618, 0.738011, 10.956398], [3.625375, 3.175333, 10.287323], [5.076981, 5.591888, 9.558801], [3.624592, 7.996288, 8.885288], [5.075692, 1.738624, 8.262035], [3.625054, 4.170221, 7.51846], [5.076166, 6.540367, 6.778694], [3.624729, 0.307816, 6.196055], [6.527115, 4.997724, 17.039023], [7.956232, 0.963954, 18.185876], [6.527115, 3.212965, 18.976573], [7.982413, 5.704171, 19.379873], [6.527115, -0.63369, 20.093009], [7.979169, 1.78081, 20.915414], [6.527115, 4.24895, 21.521708], [7.979175, 6.676066, 22.138524], [6.527115, 1.21632, 0.401321], [7.978175, 3.643172, 1.054057], [6.527115, 6.111773, 1.654012], [7.978799, 8.510407, 2.425252], [6.527115, 2.174789, 3.169172], [7.977731, 4.657239, 3.712448], [6.527115, 6.999082, 4.355411], [7.978125, 2.665522, 5.584896], [7.958949, 7.483169, 16.491113], [6.527115, 1.225156, 15.744146], [7.985611, 3.60847, 15.044786], [6.527115, 6.046976, 14.385926], [7.977588, -0.234522, 13.704063], [6.527115, 2.183428, 13.008349], [7.975981, 4.61876, 12.309031], [6.527115, 7.029932, 11.640381], [7.97805, 0.738011, 10.956398], [6.527115, 3.174164, 10.287795], [7.977249, 5.591888, 9.558801], [6.527115, 7.994944, 8.89071], [7.978538, 1.738624, 8.262035], [6.527115, 4.169785, 7.520312], [7.978064, 6.540367, 6.778694], [6.527115, 0.308205, 6.199332]]}}, {"cell": "Σ9(221) tilt boundary with one Ga", "site": "in place of one Ag, 0.0 Å from site 7, with like sites only 2.90 Å apart, 11 neighbours at 2.81–2.92 Å and the next at 4.06", "energy_from_the_grain_eV": 0.065, "k_mesh": [4, 4, 2], "energy_eV": -726160.2073960599, "stress_GPa": [[0.9479, -0.0, -0.0], [-0.0, -0.1042, 0.0621], [-0.0, 0.0621, 0.0057]], "total_site_moment_bohr_magnetons": 0.0, "start_made_by": "relaxation in the learned potential PET-OMat", "start_angstrom": {"symbols": ["Ag", "Ag", "Ag", "Ag", "Ag", "Ag", "Ag", "Ag", "Ag", "Ag", "Ag", "Ag", "Ag", "Ag", "Ag", "Ag", "Ag", "Ag", "Ag", "Ag", "Ag", "Ag", "Ag", "Ag", "Ag", "Ag", "Ag", "Ag", "Ag", "Ga", "Ag", "Ag", "Ag", "Ag", "Ag", "Ag", "Ag", "Ag", "Ag", "Ag", "Ag", "Ag", "Ag", "Ag", "Ag", "Ag", "Ag", "Ag", "Ag", "Ag", "Ag", "Ag", "Ag", "Ag", "Ag", "Ag", "Ag", "Ag", "Ag", "Ag", "Ag", "Ag", "Ag", "Ag", "Ag", "Ag", "Ag", "Ag", "Ag", "Ag", "Ag", "Ag", "Ag", "Ag", "Ag", "Ag", "Ag", "Ag", "Ag", "Ag", "Ag", "Ag", "Ag", "Ag", "Ag", "Ag", "Ag", "Ag", "Ag", "Ag", "Ag", "Ag", "Ag", "Ag", "Ag", "Ag"], "cell": [[8.707596, 0.0, 0.0], [0.0, 8.707596, 0.0], [0.0, -0.87076, 22.539511]], "positions": [[0.722051, 5.163179, 16.984578], [2.173862, 0.861276, 18.20953], [0.722051, 3.193725, 18.868598], [2.173551, 5.676621, 19.398654], [0.722051, -0.652633, 20.133121], [2.173423, 1.749397, 20.918693], [0.722051, 4.215506, 21.522301], [2.174591, 6.645233, 22.157728], [0.722051, 1.193807, 0.420066], [2.173763, 3.615837, 1.055421], [0.722051, 6.086984, 1.649737], [2.174939, 8.491715, 2.438861], [0.722051, 2.1541, 3.194984], [2.174684, 4.643425, 3.698501], [0.722051, 6.980255, 4.346133], [2.152321, 2.715485, 5.621278], [2.173194, 7.522388, 16.387992], [0.722051, 1.277752, 15.78541], [2.173406, 3.649886, 15.055589], [0.722051, 6.080681, 14.315928], [2.17302, -0.188978, 13.682931], [0.722051, 2.218467, 13.017666], [2.173175, 4.635306, 12.291601], [0.722051, 7.0564, 11.611621], [2.173588, 0.763895, 10.952859], [0.722051, 3.191051, 10.271702], [2.166762, 5.601477, 9.544061], [0.722051, 8.019979, 8.8764], [2.171309, 1.749743, 8.257875], [0.722051, 4.185638, 7.539177], [2.158503, 6.504517, 6.769043], [0.722051, 0.303571, 6.170804], [3.62443, 5.163542, 16.985946], [5.075849, 0.862641, 18.209875], [3.624638, 3.194565, 18.871201], [5.075849, 5.676668, 19.40074], [3.625455, -0.651471, 20.133867], [5.075849, 1.750804, 20.921869], [3.625371, 4.216306, 21.527275], [5.075849, 6.646439, 22.161582], [3.625243, 1.195516, 0.422169], [5.075849, 3.616677, 1.066487], [3.627023, 6.086282, 1.660029], [5.075849, 8.494362, 2.44656], [3.618963, 2.153713, 3.202434], [5.075849, 4.638281, 3.722264], [3.62497, 6.976997, 4.363425], [5.075849, 2.668384, 5.602748], [5.075849, 7.522131, 16.389082], [3.624164, 1.276348, 15.784266], [5.075849, 3.648672, 15.058372], [3.623923, 6.081669, 14.316997], [5.075849, -0.189474, 13.685301], [3.625128, 2.216807, 13.01974], [5.075849, 4.638587, 12.297544], [3.622898, 7.055889, 11.611377], [5.075849, 0.756164, 10.951252], [3.631583, 3.184656, 10.288677], [5.075849, 5.608706, 9.555252], [3.619458, 8.00782, 8.873518], [5.075849, 1.736854, 8.257013], [3.623452, 4.17896, 7.529648], [5.075849, 6.555607, 6.784789], [3.610464, 0.314283, 6.17773], [6.527268, 5.163542, 16.985946], [7.977836, 0.861276, 18.20953], [6.52706, 3.194565, 18.871201], [7.978148, 5.676621, 19.398654], [6.526243, -0.651471, 20.133867], [7.978275, 1.749397, 20.918693], [6.526327, 4.216306, 21.527275], [7.977108, 6.645233, 22.157728], [6.526456, 1.195516, 0.422169], [7.977936, 3.615837, 1.055421], [6.524676, 6.086282, 1.660029], [7.97676, 8.491715, 2.438861], [6.532735, 2.153713, 3.202434], [7.977014, 4.643425, 3.698501], [6.526729, 6.976997, 4.363425], [7.999377, 2.715485, 5.621278], [7.978504, 7.522388, 16.387992], [6.527534, 1.276348, 15.784266], [7.978292, 3.649886, 15.055589], [6.527775, 6.081669, 14.316997], [7.978679, -0.188978, 13.682931], [6.52657, 2.216807, 13.01974], [7.978524, 4.635306, 12.291601], [6.5288, 7.055889, 11.611377], [7.97811, 0.763895, 10.952859], [6.520115, 3.184656, 10.288677], [7.984936, 5.601477, 9.544061], [6.53224, 8.00782, 8.873518], [7.98039, 1.749743, 8.257875], [6.528246, 4.17896, 7.529648], [7.993195, 6.504517, 6.769043], [6.541235, 0.314283, 6.17773]]}, "relaxed_by_dft_angstrom": {"symbols": ["Ag", "Ag", "Ag", "Ag", "Ag", "Ag", "Ag", "Ag", "Ag", "Ag", "Ag", "Ag", "Ag", "Ag", "Ag", "Ag", "Ag", "Ag", "Ag", "Ag", "Ag", "Ag", "Ag", "Ag", "Ag", "Ag", "Ag", "Ag", "Ag", "Ga", "Ag", "Ag", "Ag", "Ag", "Ag", "Ag", "Ag", "Ag", "Ag", "Ag", "Ag", "Ag", "Ag", "Ag", "Ag", "Ag", "Ag", "Ag", "Ag", "Ag", "Ag", "Ag", "Ag", "Ag", "Ag", "Ag", "Ag", "Ag", "Ag", "Ag", "Ag", "Ag", "Ag", "Ag", "Ag", "Ag", "Ag", "Ag", "Ag", "Ag", "Ag", "Ag", "Ag", "Ag", "Ag", "Ag", "Ag", "Ag", "Ag", "Ag", "Ag", "Ag", "Ag", "Ag", "Ag", "Ag", "Ag", "Ag", "Ag", "Ag", "Ag", "Ag", "Ag", "Ag", "Ag", "Ag"], "cell": [[8.707596, 0.0, 0.0], [0.0, 8.707596, 0.0], [0.0, -0.87076, 22.539511]], "positions": [[0.722051, 5.163179, 16.984578], [2.173862, 0.861276, 18.20953], [0.722051, 3.193725, 18.868598], [2.173551, 5.676621, 19.398654], [0.722051, -0.652633, 20.133121], [2.173423, 1.749397, 20.918693], [0.722051, 4.215506, 21.522301], [2.174591, 6.645233, 22.157728], [0.722051, 1.193807, 0.420066], [2.173763, 3.615837, 1.055421], [0.722051, 6.086984, 1.649737], [2.174939, 8.491715, 2.438861], [0.722051, 2.1541, 3.194984], [2.174684, 4.643425, 3.698501], [0.722051, 6.980255, 4.346133], [2.152321, 2.715485, 5.621278], [2.173194, 7.522388, 16.387992], [0.722051, 1.277752, 15.78541], [2.173406, 3.649886, 15.055589], [0.722051, 6.080681, 14.315928], [2.17302, -0.188978, 13.682931], [0.722051, 2.218467, 13.017666], [2.173175, 4.635306, 12.291601], [0.722051, 7.0564, 11.611621], [2.173588, 0.763895, 10.952859], [0.722051, 3.191051, 10.271702], [2.166762, 5.601477, 9.544061], [0.722051, 8.019979, 8.8764], [2.171309, 1.749743, 8.257875], [0.722051, 4.185638, 7.539177], [2.158503, 6.504517, 6.769043], [0.722051, 0.303571, 6.170804], [3.62443, 5.163542, 16.985946], [5.075849, 0.862641, 18.209875], [3.624638, 3.194565, 18.871201], [5.075849, 5.676668, 19.40074], [3.625455, -0.651471, 20.133867], [5.075849, 1.750804, 20.921869], [3.625371, 4.216306, 21.527275], [5.075849, 6.646439, 22.161582], [3.625243, 1.195516, 0.422169], [5.075849, 3.616677, 1.066487], [3.627023, 6.086282, 1.660029], [5.075849, 8.494362, 2.44656], [3.618963, 2.153713, 3.202434], [5.075849, 4.638281, 3.722264], [3.62497, 6.976997, 4.363425], [5.075849, 2.668384, 5.602748], [5.075849, 7.522131, 16.389082], [3.624164, 1.276348, 15.784266], [5.075849, 3.648672, 15.058372], [3.623923, 6.081669, 14.316997], [5.075849, -0.189474, 13.685301], [3.625128, 2.216807, 13.01974], [5.075849, 4.638587, 12.297544], [3.622898, 7.055889, 11.611377], [5.075849, 0.756164, 10.951252], [3.631583, 3.184656, 10.288677], [5.075849, 5.608706, 9.555252], [3.619458, 8.00782, 8.873518], [5.075849, 1.736854, 8.257013], [3.623452, 4.17896, 7.529648], [5.075849, 6.555607, 6.784789], [3.610464, 0.314283, 6.17773], [6.527268, 5.163542, 16.985946], [7.977836, 0.861276, 18.20953], [6.52706, 3.194565, 18.871201], [7.978148, 5.676621, 19.398654], [6.526243, -0.651471, 20.133867], [7.978275, 1.749397, 20.918693], [6.526327, 4.216306, 21.527275], [7.977108, 6.645233, 22.157728], [6.526456, 1.195516, 0.422169], [7.977936, 3.615837, 1.055421], [6.524676, 6.086282, 1.660029], [7.97676, 8.491715, 2.438861], [6.532735, 2.153713, 3.202434], [7.977014, 4.643425, 3.698501], [6.526729, 6.976997, 4.363425], [7.999377, 2.715485, 5.621278], [7.978504, 7.522388, 16.387992], [6.527534, 1.276348, 15.784266], [7.978292, 3.649886, 15.055589], [6.527775, 6.081669, 14.316997], [7.978679, -0.188978, 13.682931], [6.52657, 2.216807, 13.01974], [7.978524, 4.635306, 12.291601], [6.5288, 7.055889, 11.611377], [7.97811, 0.763895, 10.952859], [6.520115, 3.184656, 10.288677], [7.984936, 5.601477, 9.544061], [6.53224, 8.00782, 8.873518], [7.98039, 1.749743, 8.257875], [6.528246, 4.17896, 7.529648], [7.993195, 6.504517, 6.769043], [6.541235, 0.314283, 6.17773]]}}, {"cell": "Σ9(221) tilt boundary with one Ga", "site": "interstitial, with like sites only 2.89 Å apart, 8 neighbours at 2.46–2.67 Å and the next at 3.58", "energy_from_the_grain_eV": 0.169, "k_mesh": [4, 4, 2], "energy_eV": -733763.9746089308, "stress_GPa": [[0.2567, -0.0, -0.0], [-0.0, -1.0499, 0.0569], [-0.0, 0.0569, -1.3706]], "total_site_moment_bohr_magnetons": 0.0, "start_made_by": "relaxation in the learned potential PET-OMat", "start_angstrom": {"symbols": ["Ag", "Ag", "Ag", "Ag", "Ag", "Ag", "Ag", "Ag", "Ag", "Ag", "Ag", "Ag", "Ag", "Ag", "Ag", "Ag", "Ag", "Ag", "Ag", "Ag", "Ag", "Ag", "Ag", "Ag", "Ag", "Ag", "Ag", "Ag", "Ag", "Ag", "Ag", "Ag", "Ag", "Ag", "Ag", "Ag", "Ag", "Ag", "Ag", "Ag", "Ag", "Ag", "Ag", "Ag", "Ag", "Ag", "Ag", "Ag", "Ag", "Ag", "Ag", "Ag", "Ag", "Ag", "Ag", "Ag", "Ag", "Ag", "Ag", "Ag", "Ag", "Ag", "Ag", "Ag", "Ag", "Ag", "Ag", "Ag", "Ag", "Ag", "Ag", "Ag", "Ag", "Ag", "Ag", "Ag", "Ag", "Ag", "Ag", "Ag", "Ag", "Ag", "Ag", "Ag", "Ag", "Ag", "Ag", "Ag", "Ag", "Ag", "Ag", "Ag", "Ag", "Ag", "Ag", "Ag", "Ga"], "cell": [[8.707596, 0.0, 0.0], [0.0, 8.707596, 0.0], [0.0, -0.87076, 22.539511]], "positions": [[0.755154, 5.16253, 16.984169], [2.163164, 0.870386, 18.219191], [0.798196, 3.22988, 19.056711], [2.185078, 5.713343, 19.420293], [0.73949, -0.658003, 20.207274], [2.186356, 1.734722, 20.978557], [0.72132, 4.243709, 21.616122], [2.184222, 6.646509, 22.199338], [0.725466, 1.190571, 0.468112], [2.176562, 3.619942, 1.090977], [0.722461, 6.094924, 1.706886], [2.175978, 8.488093, 2.478537], [0.724642, 2.157686, 3.201721], [2.172972, 4.637988, 3.737086], [0.726153, 6.970667, 4.380048], [2.178842, 2.660677, 5.595657], [2.179991, 7.511147, 16.404829], [0.744961, 1.203167, 15.694009], [2.16777, 3.630672, 15.035252], [0.743512, 6.126025, 14.278813], [2.188616, -0.199252, 13.659063], [0.741981, 2.192807, 12.922417], [2.165578, 4.631923, 12.284632], [0.733113, 7.072527, 11.569086], [2.186938, 0.755149, 10.921688], [0.728723, 3.190152, 10.229092], [2.172434, 5.60118, 9.541817], [0.727539, 8.016146, 8.852628], [2.17953, 1.742052, 8.244467], [0.724552, 4.180645, 7.488777], [2.17484, 6.544973, 6.785731], [0.724086, 0.311633, 6.170678], [3.624113, 5.144759, 16.994794], [5.085061, 0.870386, 18.219191], [3.624113, 3.195159, 18.904298], [5.063148, 5.713343, 19.420293], [3.624113, -0.633286, 20.153275], [5.06187, 1.734722, 20.978557], [3.624113, 4.218593, 21.542244], [5.064004, 6.646509, 22.199338], [3.624113, 1.184514, 0.46108], [5.071664, 3.619942, 1.090977], [3.624113, 6.078842, 1.683443], [5.072248, 8.488093, 2.478537], [3.624113, 2.156213, 3.196288], [5.075254, 4.637988, 3.737086], [3.624113, 6.963517, 4.37619], [5.069384, 2.660677, 5.595657], [5.068235, 7.511147, 16.404829], [3.624113, 1.258252, 15.780859], [5.080456, 3.630672, 15.035252], [3.624113, 6.058421, 14.325283], [5.05961, -0.199252, 13.659063], [3.624113, 2.212745, 13.008932], [5.082648, 4.631923, 12.284632], [3.624113, 7.038438, 11.611155], [5.061288, 0.755149, 10.921688], [3.624113, 3.190686, 10.278189], [5.075792, 5.60118, 9.541817], [3.624113, 7.999657, 8.871574], [5.068696, 1.742052, 8.244467], [3.624113, 4.177275, 7.515305], [5.073386, 6.544973, 6.785731], [3.624113, 0.301251, 6.17801], [6.493072, 5.16253, 16.984169], [7.977911, 0.718181, 18.296615], [6.45003, 3.22988, 19.056711], [7.977911, 5.722095, 19.422566], [6.508736, -0.658003, 20.207274], [7.977911, 1.741512, 20.99078], [6.526906, 4.243709, 21.616122], [7.977911, 6.65492, 22.214036], [6.52276, 1.190571, 0.468112], [7.977911, 3.61877, 1.107591], [6.525765, 6.094924, 1.706886], [7.977911, 8.496725, 2.486561], [6.523584, 2.157686, 3.201721], [7.977911, 4.64475, 3.744684], [6.522073, 6.970667, 4.380048], [7.977911, 2.660516, 5.588943], [7.977911, 7.492389, 16.346705], [6.503265, 1.203167, 15.694009], [7.977911, 3.76333, 14.703587], [6.504714, 6.126025, 14.278813], [7.977911, -0.193436, 13.60965], [6.506245, 2.192807, 12.922417], [7.977911, 4.691302, 12.147927], [6.515113, 7.072527, 11.569086], [7.977911, 0.762122, 10.893153], [6.519503, 3.190152, 10.229092], [7.977911, 5.62279, 9.48741], [6.520687, 8.016146, 8.852628], [7.977911, 1.746617, 8.230177], [6.523674, 4.180645, 7.488777], [7.977911, 6.551644, 6.769452], [6.52414, 0.311633, 6.170678], [7.977911, 2.946639, 17.027638]]}, "relaxed_by_dft_angstrom": {"symbols": ["Ag", "Ag", "Ag", "Ag", "Ag", "Ag", "Ag", "Ag", "Ag", "Ag", "Ag", "Ag", "Ag", "Ag", "Ag", "Ag", "Ag", "Ag", "Ag", "Ag", "Ag", "Ag", "Ag", "Ag", "Ag", "Ag", "Ag", "Ag", "Ag", "Ag", "Ag", "Ag", "Ag", "Ag", "Ag", "Ag", "Ag", "Ag", "Ag", "Ag", "Ag", "Ag", "Ag", "Ag", "Ag", "Ag", "Ag", "Ag", "Ag", "Ag", "Ag", "Ag", "Ag", "Ag", "Ag", "Ag", "Ag", "Ag", "Ag", "Ag", "Ag", "Ag", "Ag", "Ag", "Ag", "Ag", "Ag", "Ag", "Ag", "Ag", "Ag", "Ag", "Ag", "Ag", "Ag", "Ag", "Ag", "Ag", "Ag", "Ag", "Ag", "Ag", "Ag", "Ag", "Ag", "Ag", "Ag", "Ag", "Ag", "Ag", "Ag", "Ag", "Ag", "Ag", "Ag", "Ag", "Ga"], "cell": [[8.707596, 0.0, 0.0], [0.0, 8.707596, 0.0], [0.0, -0.87076, 22.539511]], "positions": [[0.755154, 5.16253, 16.984169], [2.163164, 0.870386, 18.219191], [0.798196, 3.22988, 19.056711], [2.185078, 5.713343, 19.420293], [0.73949, -0.658003, 20.207274], [2.186356, 1.734722, 20.978557], [0.72132, 4.243709, 21.616122], [2.184222, 6.646509, 22.199338], [0.725466, 1.190571, 0.468112], [2.176562, 3.619942, 1.090977], [0.722461, 6.094924, 1.706886], [2.175978, 8.488093, 2.478537], [0.724642, 2.157686, 3.201721], [2.172972, 4.637988, 3.737086], [0.726153, 6.970667, 4.380048], [2.178842, 2.660677, 5.595657], [2.179991, 7.511147, 16.404829], [0.744961, 1.203167, 15.694009], [2.16777, 3.630672, 15.035252], [0.743512, 6.126025, 14.278813], [2.188616, -0.199252, 13.659063], [0.741981, 2.192807, 12.922417], [2.165578, 4.631923, 12.284632], [0.733113, 7.072527, 11.569086], [2.186938, 0.755149, 10.921688], [0.728723, 3.190152, 10.229092], [2.172434, 5.60118, 9.541817], [0.727539, 8.016146, 8.852628], [2.17953, 1.742052, 8.244467], [0.724552, 4.180645, 7.488777], [2.17484, 6.544973, 6.785731], [0.724086, 0.311633, 6.170678], [3.624113, 5.144759, 16.994794], [5.085061, 0.870386, 18.219191], [3.624113, 3.195159, 18.904298], [5.063148, 5.713343, 19.420293], [3.624113, -0.633286, 20.153275], [5.06187, 1.734722, 20.978557], [3.624113, 4.218593, 21.542244], [5.064004, 6.646509, 22.199338], [3.624113, 1.184514, 0.46108], [5.071664, 3.619942, 1.090977], [3.624113, 6.078842, 1.683443], [5.072248, 8.488093, 2.478537], [3.624113, 2.156213, 3.196288], [5.075254, 4.637988, 3.737086], [3.624113, 6.963517, 4.37619], [5.069384, 2.660677, 5.595657], [5.068235, 7.511147, 16.404829], [3.624113, 1.258252, 15.780859], [5.080456, 3.630672, 15.035252], [3.624113, 6.058421, 14.325283], [5.05961, -0.199252, 13.659063], [3.624113, 2.212745, 13.008932], [5.082648, 4.631923, 12.284632], [3.624113, 7.038438, 11.611155], [5.061288, 0.755149, 10.921688], [3.624113, 3.190686, 10.278189], [5.075792, 5.60118, 9.541817], [3.624113, 7.999657, 8.871574], [5.068696, 1.742052, 8.244467], [3.624113, 4.177275, 7.515305], [5.073386, 6.544973, 6.785731], [3.624113, 0.301251, 6.17801], [6.493072, 5.16253, 16.984169], [7.977911, 0.718181, 18.296615], [6.45003, 3.22988, 19.056711], [7.977911, 5.722095, 19.422566], [6.508736, -0.658003, 20.207274], [7.977911, 1.741512, 20.99078], [6.526906, 4.243709, 21.616122], [7.977911, 6.65492, 22.214036], [6.52276, 1.190571, 0.468112], [7.977911, 3.61877, 1.107591], [6.525765, 6.094924, 1.706886], [7.977911, 8.496725, 2.486561], [6.523584, 2.157686, 3.201721], [7.977911, 4.64475, 3.744684], [6.522073, 6.970667, 4.380048], [7.977911, 2.660516, 5.588943], [7.977911, 7.492389, 16.346705], [6.503265, 1.203167, 15.694009], [7.977911, 3.76333, 14.703587], [6.504714, 6.126025, 14.278813], [7.977911, -0.193436, 13.60965], [6.506245, 2.192807, 12.922417], [7.977911, 4.691302, 12.147927], [6.515113, 7.072527, 11.569086], [7.977911, 0.762122, 10.893153], [6.519503, 3.190152, 10.229092], [7.977911, 5.62279, 9.48741], [6.520687, 8.016146, 8.852628], [7.977911, 1.746617, 8.230177], [6.523674, 4.180645, 7.488777], [7.977911, 6.551644, 6.769452], [6.52414, 0.311633, 6.170678], [7.977911, 2.946639, 17.027638]]}}, {"cell": "clean Σ5(100) twist boundary", "dft_version": "0.2.0", "k_mesh": [4, 4, 2], "energy_eV": -760389.0121489483, "stress_GPa": [[1.06, -0.0286, 0.0035], [-0.0286, 1.1029, 0.0017], [0.0035, 0.0017, 0.3469]], "total_site_moment_bohr_magnetons": 0.0, "start_made_by": "relaxation in the learned potential PET-OMat", "start_angstrom": {"symbols": ["Ag", "Ag", "Ag", "Ag", "Ag", "Ag", "Ag", "Ag", "Ag", "Ag", "Ag", "Ag", "Ag", "Ag", "Ag", "Ag", "Ag", "Ag", "Ag", "Ag", "Ag", "Ag", "Ag", "Ag", "Ag", "Ag", "Ag", "Ag", "Ag", "Ag", "Ag", "Ag", "Ag", "Ag", "Ag", "Ag", "Ag", "Ag", "Ag", "Ag", "Ag", "Ag", "Ag", "Ag", "Ag", "Ag", "Ag", "Ag", "Ag", "Ag", "Ag", "Ag", "Ag", "Ag", "Ag", "Ag", "Ag", "Ag", "Ag", "Ag", "Ag", "Ag", "Ag", "Ag", "Ag", "Ag", "Ag", "Ag", "Ag", "Ag", "Ag", "Ag", "Ag", "Ag", "Ag", "Ag", "Ag", "Ag", "Ag", "Ag", "Ag", "Ag", "Ag", "Ag", "Ag", "Ag", "Ag", "Ag", "Ag", "Ag", "Ag", "Ag", "Ag", "Ag", "Ag", "Ag", "Ag", "Ag", "Ag", "Ag"], "cell": [[8.707596, -2.902532, 0.0], [2.902532, 8.707596, 0.0], [2.322026, 1.161013, 21.199068]], "positions": [[11.021211, 4.079211, 16.88076], [5.206446, 4.1582, 17.155065], [5.296016, 6.994522, 17.153913], [2.237293, 1.16633, 17.154943], [11.03289, 1.100667, 17.155405], [12.455213, 5.500447, 19.139728], [6.668747, 5.534104, 19.210138], [9.589259, 2.657854, 19.149111], [3.795747, 2.606174, 19.139265], [3.732892, 5.552141, 19.139755], [-0.008127, 0.016319, 0.010571], [8.709951, 0.014754, 0.010355], [8.705249, 2.922838, 0.026208], [5.210651, 4.075877, 21.194002], [2.883923, 5.822948, 0.010787], [1.460686, 1.498269, 2.080482], [10.183007, 1.446574, 2.080454], [10.120153, 4.392542, 2.080945], [4.32664, 4.340861, 2.071099], [7.247153, 1.464612, 2.010072], [2.894688, 2.919504, 4.33945], [2.883009, 5.898048, 4.064805], [11.678606, 5.832385, 4.065267], [8.619883, 0.004194, 4.066297], [8.709453, 2.840515, 4.065145], [4.288993, 7.327638, 14.664679], [9.570921, -0.274099, 14.938984], [9.044216, 3.734495, 14.664339], [11.366513, 2.102775, 14.664801], [4.868726, 3.152712, 14.665831], [9.279566, 1.719918, 12.680479], [2.859581, 2.92118, 12.670633], [11.018485, 4.080808, 12.609606], [4.670999, 5.236505, 12.680016], [12.765568, 6.440314, 12.679989], [11.311748, 2.048092, 10.610105], [4.931215, 3.218429, 10.609889], [4.352328, 7.274881, 10.625742], [9.563571, -0.276166, 10.594468], [8.984685, 3.780286, 10.610321], [4.636334, 5.278797, 8.539731], [1.150331, 0.558401, 8.540221], [9.2449, 1.762211, 8.540194], [2.897414, 2.917907, 8.610604], [11.056318, 4.077535, 8.549577], [9.626907, -0.328923, 6.555531], [9.047174, 3.846004, 6.554378], [2.549387, 4.89594, 6.555409], [4.871683, 3.26422, 6.555871], [4.344979, 7.272814, 6.281226], [5.216147, 1.176679, 16.88076], [11.01151, 7.060732, 17.155065], [8.198548, 1.189458, 17.153913], [8.042357, 4.068862, 17.154943], [8.130358, 6.905731, 17.155405], [6.650149, 2.597915, 19.139728], [9.571279, -0.27096, 19.210138], [6.686728, 8.462918, 19.149111], [9.600811, 5.508705, 19.139265], [6.635424, -0.252923, 19.139755], [5.796937, 2.918851, 0.010571], [5.807419, 5.819818, 0.010355], [2.900185, 0.020306, 0.026208], [11.015715, 6.978409, 21.194002], [5.786455, 0.017884, 0.010787], [7.26575, 4.400801, 2.080482], [7.280476, 7.251638, 2.080454], [4.315089, 1.49001, 2.080945], [7.229172, -1.464203, 2.071099], [4.344621, 7.269675, 2.010072], [8.699752, 5.822036, 4.33945], [5.785541, 0.092984, 4.064805], [5.873543, 2.929853, 4.065267], [5.717351, 5.809258, 4.066297], [2.904389, -0.062016, 4.065145], [7.191525, 1.522574, 14.664679], [6.668389, 5.530965, 14.938984], [3.239152, 0.831964, 14.664339], [8.463981, 7.907839, 14.664801], [10.673789, 6.055243, 14.665831], [6.377034, 7.524982, 12.680479], [8.664645, 5.823712, 12.670633], [5.213421, 1.178276, 12.609606], [7.573531, -0.568559, 12.680016], [6.960504, 3.537782, 12.679989], [5.506684, -0.85444, 10.610105], [10.736278, 6.120961, 10.609889], [7.25486, 1.469817, 10.625742], [6.661039, 5.528898, 10.594468], [3.179621, 0.877754, 10.610321], [7.538866, -0.526266, 8.539731], [6.955395, 3.460933, 8.540221], [6.342368, 7.567275, 8.540194], [8.702478, 5.820439, 8.610604], [5.251254, 1.175003, 8.549577], [6.724375, 5.476141, 6.555531], [3.24211, 0.943472, 6.554378], [5.451919, -0.909124, 6.555409], [10.676747, 6.166752, 6.555871], [7.247511, 1.46775, 6.281226]]}, "relaxed_by_dft_angstrom": {"symbols": ["Ag", "Ag", "Ag", "Ag", "Ag", "Ag", "Ag", "Ag", "Ag", "Ag", "Ag", "Ag", "Ag", "Ag", "Ag", "Ag", "Ag", "Ag", "Ag", "Ag", "Ag", "Ag", "Ag", "Ag", "Ag", "Ag", "Ag", "Ag", "Ag", "Ag", "Ag", "Ag", "Ag", "Ag", "Ag", "Ag", "Ag", "Ag", "Ag", "Ag", "Ag", "Ag", "Ag", "Ag", "Ag", "Ag", "Ag", "Ag", "Ag", "Ag", "Ag", "Ag", "Ag", "Ag", "Ag", "Ag", "Ag", "Ag", "Ag", "Ag", "Ag", "Ag", "Ag", "Ag", "Ag", "Ag", "Ag", "Ag", "Ag", "Ag", "Ag", "Ag", "Ag", "Ag", "Ag", "Ag", "Ag", "Ag", "Ag", "Ag", "Ag", "Ag", "Ag", "Ag", "Ag", "Ag", "Ag", "Ag", "Ag", "Ag", "Ag", "Ag", "Ag", "Ag", "Ag", "Ag", "Ag", "Ag", "Ag", "Ag"], "cell": [[8.707596, -2.902532, 0.0], [2.902532, 8.707596, 0.0], [2.322026, 1.161013, 21.199068]], "positions": [[11.021211, 4.079211, 16.88076], [5.206446, 4.1582, 17.155065], [5.296016, 6.994522, 17.153913], [2.237293, 1.16633, 17.154943], [11.03289, 1.100667, 17.155405], [12.455213, 5.500447, 19.139728], [6.668747, 5.534104, 19.210138], [9.58926, 2.657854, 19.149111], [3.795747, 2.606173, 19.139265], [3.732892, 5.552141, 19.139755], [-0.008127, 0.016319, 0.010571], [8.709951, 0.014754, 0.010355], [8.705249, 2.922838, 0.026208], [5.210651, 4.075877, 21.194002], [2.883923, 5.822948, 0.010787], [1.460686, 1.498269, 2.080482], [10.183007, 1.446574, 2.080455], [10.120153, 4.392542, 2.080945], [4.32664, 4.340861, 2.071099], [7.247153, 1.464611, 2.010072], [2.894688, 2.919504, 4.33945], [2.883009, 5.898048, 4.064805], [11.678607, 5.832385, 4.065267], [8.619883, 0.004194, 4.066297], [8.709453, 2.840515, 4.065145], [4.288993, 7.327638, 14.664679], [9.570921, -0.274099, 14.938984], [9.044217, 3.734495, 14.664339], [11.366513, 2.102775, 14.664801], [4.868726, 3.152711, 14.665831], [9.279566, 1.719918, 12.680479], [2.859581, 2.92118, 12.670633], [11.018485, 4.080808, 12.609606], [4.670999, 5.236505, 12.680016], [12.765568, 6.440314, 12.679989], [11.311748, 2.048092, 10.610105], [4.931215, 3.218429, 10.609889], [4.352328, 7.274881, 10.625742], [9.563571, -0.276166, 10.594468], [8.984685, 3.780286, 10.610321], [4.636334, 5.278797, 8.539731], [1.150331, 0.558401, 8.540221], [9.2449, 1.762211, 8.540194], [2.897414, 2.917907, 8.610604], [11.056318, 4.077535, 8.549577], [9.626907, -0.328923, 6.555531], [9.047174, 3.846004, 6.554379], [2.549387, 4.89594, 6.555409], [4.871683, 3.26422, 6.555871], [4.344979, 7.272814, 6.281226], [5.216147, 1.176679, 16.88076], [11.01151, 7.060732, 17.155065], [8.198548, 1.189458, 17.153913], [8.042357, 4.068862, 17.154943], [8.130358, 6.905731, 17.155405], [6.650149, 2.597915, 19.139728], [9.571279, -0.27096, 19.210138], [6.686728, 8.462918, 19.149111], [9.600811, 5.508705, 19.139265], [6.635424, -0.252923, 19.139755], [5.796937, 2.918851, 0.010571], [5.807419, 5.819818, 0.010355], [2.900185, 0.020306, 0.026208], [11.015715, 6.978409, 21.194002], [5.786455, 0.017884, 0.010787], [7.26575, 4.400801, 2.080482], [7.280475, 7.251638, 2.080455], [4.315089, 1.49001, 2.080945], [7.229172, -1.464203, 2.071099], [4.344621, 7.269675, 2.010072], [8.699752, 5.822036, 4.33945], [5.785541, 0.092984, 4.064805], [5.873543, 2.929853, 4.065267], [5.717351, 5.809258, 4.066297], [2.904389, -0.062017, 4.065145], [7.191525, 1.522574, 14.664679], [6.668389, 5.530965, 14.938984], [3.239153, 0.831963, 14.664339], [8.463981, 7.907839, 14.664801], [10.67379, 6.055243, 14.665831], [6.377034, 7.524982, 12.680479], [8.664645, 5.823712, 12.670633], [5.213421, 1.178276, 12.609606], [7.573531, -0.568559, 12.680016], [6.960504, 3.537782, 12.679989], [5.506684, -0.85444, 10.610105], [10.736279, 6.120961, 10.609889], [7.25486, 1.469817, 10.625742], [6.661039, 5.528898, 10.594468], [3.179621, 0.877754, 10.610321], [7.538866, -0.526267, 8.539731], [6.955395, 3.460933, 8.540221], [6.342368, 7.567275, 8.540194], [8.702478, 5.820439, 8.610604], [5.251254, 1.175003, 8.549577], [6.724375, 5.476141, 6.555531], [3.24211, 0.943472, 6.554379], [5.451919, -0.909124, 6.555409], [10.676747, 6.166752, 6.555871], [7.247511, 1.46775, 6.281226]]}}, {"cell": "Σ5(100) twist boundary with one Ga", "site": "in place of one Ag, 0.2 Å from site 1, with like sites only 2.71 Å apart, 10 neighbours at 2.60–3.19 Å and the next at 3.83", "energy_from_the_grain_eV": -0.179, "k_mesh": [4, 4, 2], "energy_eV": -756575.497882805, "stress_GPa": [[1.2034, -0.0442, -0.1696], [-0.0442, 1.2381, -0.0042], [-0.1696, -0.0042, 0.4676]], "total_site_moment_bohr_magnetons": 0.0, "start_made_by": "relaxation in the learned potential PET-OMat", "start_angstrom": {"symbols": ["Ag", "Ag", "Ag", "Ga", "Ag", "Ag", "Ag", "Ag", "Ag", "Ag", "Ag", "Ag", "Ag", "Ag", "Ag", "Ag", "Ag", "Ag", "Ag", "Ag", "Ag", "Ag", "Ag", "Ag", "Ag", "Ag", "Ag", "Ag", "Ag", "Ag", "Ag", "Ag", "Ag", "Ag", "Ag", "Ag", "Ag", "Ag", "Ag", "Ag", "Ag", "Ag", "Ag", "Ag", "Ag", "Ag", "Ag", "Ag", "Ag", "Ag", "Ag", "Ag", "Ag", "Ag", "Ag", "Ag", "Ag", "Ag", "Ag", "Ag", "Ag", "Ag", "Ag", "Ag", "Ag", "Ag", "Ag", "Ag", "Ag", "Ag", "Ag", "Ag", "Ag", "Ag", "Ag", "Ag", "Ag", "Ag", "Ag", "Ag", "Ag", "Ag", "Ag", "Ag", "Ag", "Ag", "Ag", "Ag", "Ag", "Ag", "Ag", "Ag", "Ag", "Ag", "Ag", "Ag", "Ag", "Ag", "Ag", "Ag"], "cell": [[8.707596, -2.902532, 0.0], [2.902532, 8.707596, 0.0], [2.322026, 1.161013, 21.199068]], "positions": [[11.050772, 4.033138, 16.883411], [5.313283, 4.196963, 17.154181], [5.428298, 7.082566, 17.086826], [2.355997, 1.183407, 17.287491], [11.142371, 1.019528, 17.107753], [12.574042, 5.48956, 19.129257], [6.756095, 5.563129, 19.193912], [9.684269, 2.639203, 19.136294], [3.894726, 2.622238, 19.148915], [3.822343, 5.561468, 19.107587], [0.084063, 0.018007, 0.019771], [8.800939, 0.02171, 0.011472], [8.798645, 2.920238, 0.018463], [5.302348, 4.083864, 21.189079], [2.97364, 5.823134, 0.010156], [1.547273, 1.493621, 2.083148], [10.264552, 1.450441, 2.07451], [10.200895, 4.392326, 2.089743], [4.413183, 4.337098, 2.065722], [7.322146, 1.476707, 2.009585], [2.931636, 2.914424, 4.336043], [2.971551, 5.887374, 4.059057], [11.746798, 5.841351, 4.088111], [8.693113, 0.012225, 4.046085], [8.797289, 2.830903, 4.082733], [4.178975, 7.308468, 14.67315], [9.500471, -0.266735, 14.911335], [8.950299, 3.727255, 14.647607], [11.246916, 2.10931, 14.638126], [4.753613, 3.161881, 14.709153], [9.180812, 1.720817, 12.667703], [2.772461, 2.910885, 12.686433], [10.924658, 4.102749, 12.612604], [4.58468, 5.238983, 12.690967], [12.669483, 6.445492, 12.710834], [11.228814, 2.055234, 10.624436], [4.84281, 3.222592, 10.621429], [4.265156, 7.284266, 10.637088], [9.477009, -0.273987, 10.604066], [8.894167, 3.789851, 10.616705], [4.550415, 5.283983, 8.542266], [1.065765, 0.563485, 8.553249], [9.168874, 1.769009, 8.556885], [2.822315, 2.934516, 8.616415], [10.977378, 4.083531, 8.554283], [9.555139, -0.321584, 6.576127], [8.95614, 3.859977, 6.578778], [2.458948, 4.909261, 6.536975], [4.808158, 3.268851, 6.548707], [4.309391, 7.271396, 6.290017], [5.259058, 1.181514, 16.90372], [11.197791, 7.028195, 17.157838], [8.270132, 1.202661, 17.122049], [8.124475, 4.075469, 17.182924], [8.299735, 6.878335, 17.128968], [6.738728, 2.594554, 19.138692], [9.667194, -0.26161, 19.20523], [6.80402, 8.459647, 19.151104], [9.710136, 5.502499, 19.145644], [6.745577, -0.259904, 19.121971], [5.88265, 2.919414, -0.005915], [5.901499, 5.818615, 0.009687], [2.996943, 0.020801, 0.02526], [11.110205, 6.975676, 21.189981], [5.879179, 0.017418, 0.007684], [7.349564, 4.390568, 2.080259], [7.363814, 7.252325, 2.072317], [4.399713, 1.492557, 2.085732], [7.313497, -1.467714, 2.066536], [4.424886, 7.276218, 2.012892], [8.735886, 5.815326, 4.335481], [5.873599, 0.082262, 4.057317], [5.940719, 2.938669, 4.090396], [5.792843, 5.815359, 4.048977], [2.993425, -0.07144, 4.078042], [7.105293, 1.521854, 14.680909], [6.629714, 5.532282, 14.926037], [3.096215, 0.828708, 14.818496], [8.33362, 7.937535, 14.652361], [10.529325, 6.066699, 14.711021], [6.267528, 7.558557, 12.704107], [8.565137, 5.835481, 12.669996], [5.094108, 1.195903, 12.646627], [7.475569, -0.565828, 12.695151], [6.858422, 3.535755, 12.691797], [5.413393, -0.83864, 10.627941], [10.648247, 6.133318, 10.618856], [7.156211, 1.470763, 10.638254], [6.569716, 5.541601, 10.606389], [3.089706, 0.887706, 10.618284], [7.451647, -0.521765, 8.541314], [6.870278, 3.465794, 8.557813], [6.2664, 7.576455, 8.552347], [8.626216, 5.839551, 8.619107], [5.171428, 1.180279, 8.548557], [6.653898, 5.481669, 6.578655], [3.150571, 0.958087, 6.573464], [5.361713, -0.897235, 6.533576], [10.613057, 6.16927, 6.547663], [7.212269, 1.466675, 6.291354]]}, "relaxed_by_dft_angstrom": {"symbols": ["Ag", "Ag", "Ag", "Ga", "Ag", "Ag", "Ag", "Ag", "Ag", "Ag", "Ag", "Ag", "Ag", "Ag", "Ag", "Ag", "Ag", "Ag", "Ag", "Ag", "Ag", "Ag", "Ag", "Ag", "Ag", "Ag", "Ag", "Ag", "Ag", "Ag", "Ag", "Ag", "Ag", "Ag", "Ag", "Ag", "Ag", "Ag", "Ag", "Ag", "Ag", "Ag", "Ag", "Ag", "Ag", "Ag", "Ag", "Ag", "Ag", "Ag", "Ag", "Ag", "Ag", "Ag", "Ag", "Ag", "Ag", "Ag", "Ag", "Ag", "Ag", "Ag", "Ag", "Ag", "Ag", "Ag", "Ag", "Ag", "Ag", "Ag", "Ag", "Ag", "Ag", "Ag", "Ag", "Ag", "Ag", "Ag", "Ag", "Ag", "Ag", "Ag", "Ag", "Ag", "Ag", "Ag", "Ag", "Ag", "Ag", "Ag", "Ag", "Ag", "Ag", "Ag", "Ag", "Ag", "Ag", "Ag", "Ag", "Ag"], "cell": [[8.707596, -2.902532, 0.0], [2.902532, 8.707596, 0.0], [2.322026, 1.161013, 21.199068]], "positions": [[11.050772, 4.033138, 16.883411], [5.313283, 4.196963, 17.154181], [5.428298, 7.082566, 17.086826], [2.355997, 1.183407, 17.287491], [11.142371, 1.019528, 17.107753], [12.574042, 5.48956, 19.129257], [6.756095, 5.563129, 19.193912], [9.684269, 2.639203, 19.136294], [3.894726, 2.622238, 19.148915], [3.822343, 5.561468, 19.107587], [0.084063, 0.018007, 0.019771], [8.800939, 0.02171, 0.011472], [8.798645, 2.920238, 0.018463], [5.302348, 4.083864, 21.189079], [2.97364, 5.823134, 0.010156], [1.547273, 1.493621, 2.083148], [10.264552, 1.450441, 2.07451], [10.200895, 4.392326, 2.089743], [4.413183, 4.337098, 2.065722], [7.322146, 1.476707, 2.009585], [2.931636, 2.914424, 4.336043], [2.971551, 5.887374, 4.059057], [11.746798, 5.841351, 4.088111], [8.693113, 0.012225, 4.046085], [8.797289, 2.830903, 4.082733], [4.178975, 7.308468, 14.67315], [9.500471, -0.266735, 14.911335], [8.950299, 3.727255, 14.647607], [11.246916, 2.10931, 14.638126], [4.753613, 3.161881, 14.709153], [9.180812, 1.720817, 12.667703], [2.772461, 2.910885, 12.686433], [10.924658, 4.102749, 12.612604], [4.58468, 5.238983, 12.690967], [12.669483, 6.445492, 12.710834], [11.228814, 2.055234, 10.624436], [4.84281, 3.222592, 10.621429], [4.265156, 7.284266, 10.637088], [9.477009, -0.273987, 10.604066], [8.894167, 3.789851, 10.616705], [4.550415, 5.283983, 8.542266], [1.065765, 0.563485, 8.553249], [9.168874, 1.769009, 8.556885], [2.822315, 2.934516, 8.616415], [10.977378, 4.083531, 8.554283], [9.555139, -0.321584, 6.576127], [8.95614, 3.859977, 6.578778], [2.458948, 4.909261, 6.536975], [4.808158, 3.268851, 6.548707], [4.309391, 7.271396, 6.290017], [5.259058, 1.181514, 16.90372], [11.197791, 7.028195, 17.157838], [8.270132, 1.202661, 17.122049], [8.124475, 4.075469, 17.182924], [8.299735, 6.878335, 17.128968], [6.738728, 2.594554, 19.138692], [9.667194, -0.26161, 19.20523], [6.80402, 8.459647, 19.151104], [9.710136, 5.502499, 19.145644], [6.745577, -0.259904, 19.121971], [5.88265, 2.919414, -0.005915], [5.901499, 5.818615, 0.009687], [2.996943, 0.020801, 0.02526], [11.110205, 6.975676, 21.189981], [5.879179, 0.017418, 0.007684], [7.349564, 4.390568, 2.080259], [7.363814, 7.252325, 2.072317], [4.399713, 1.492557, 2.085732], [7.313497, -1.467714, 2.066536], [4.424886, 7.276218, 2.012892], [8.735886, 5.815326, 4.335481], [5.873599, 0.082262, 4.057317], [5.940719, 2.938669, 4.090396], [5.792843, 5.815359, 4.048977], [2.993425, -0.07144, 4.078042], [7.105293, 1.521854, 14.680909], [6.629714, 5.532282, 14.926037], [3.096215, 0.828708, 14.818496], [8.33362, 7.937535, 14.652361], [10.529325, 6.066699, 14.711021], [6.267528, 7.558557, 12.704107], [8.565137, 5.835481, 12.669996], [5.094108, 1.195903, 12.646627], [7.475569, -0.565828, 12.695151], [6.858422, 3.535755, 12.691797], [5.413393, -0.83864, 10.627941], [10.648247, 6.133318, 10.618856], [7.156211, 1.470763, 10.638254], [6.569716, 5.541601, 10.606389], [3.089706, 0.887706, 10.618284], [7.451647, -0.521765, 8.541314], [6.870278, 3.465794, 8.557813], [6.2664, 7.576455, 8.552347], [8.626216, 5.839551, 8.619107], [5.171428, 1.180279, 8.548557], [6.653898, 5.481669, 6.578655], [3.150571, 0.958087, 6.573464], [5.361713, -0.897235, 6.533576], [10.613057, 6.16927, 6.547663], [7.212269, 1.466675, 6.291354]]}}, {"cell": "Σ5(100) twist boundary with one Ga", "site": "interstitial, 9 neighbours at 2.52–2.81 Å and the next at 3.65", "energy_from_the_grain_eV": -0.024, "k_mesh": [4, 4, 2], "energy_eV": -764179.2636056995, "stress_GPa": [[-0.0167, -0.0925, -0.1102], [-0.0925, 0.138, -0.2616], [-0.1102, -0.2616, -0.2803]], "total_site_moment_bohr_magnetons": 0.0, "start_made_by": "relaxation in the learned potential PET-OMat", "start_angstrom": {"symbols": ["Ag", "Ag", "Ag", "Ag", "Ag", "Ag", "Ag", "Ag", "Ag", "Ag", "Ag", "Ag", "Ag", "Ag", "Ag", "Ag", "Ag", "Ag", "Ag", "Ag", "Ag", "Ag", "Ag", "Ag", "Ag", "Ag", "Ag", "Ag", "Ag", "Ag", "Ag", "Ag", "Ag", "Ag", "Ag", "Ag", "Ag", "Ag", "Ag", "Ag", "Ag", "Ag", "Ag", "Ag", "Ag", "Ag", "Ag", "Ag", "Ag", "Ag", "Ag", "Ag", "Ag", "Ag", "Ag", "Ag", "Ag", "Ag", "Ag", "Ag", "Ag", "Ag", "Ag", "Ag", "Ag", "Ag", "Ag", "Ag", "Ag", "Ag", "Ag", "Ag", "Ag", "Ag", "Ag", "Ag", "Ag", "Ag", "Ag", "Ag", "Ag", "Ag", "Ag", "Ag", "Ag", "Ag", "Ag", "Ag", "Ag", "Ag", "Ag", "Ag", "Ag", "Ag", "Ag", "Ag", "Ag", "Ag", "Ag", "Ag", "Ga"], "cell": [[8.707596, -2.902532, 0.0], [2.902532, 8.707596, 0.0], [2.322026, 1.161013, 21.199068]], "positions": [[10.952467, 3.965462, 16.856983], [5.39965, 4.198684, 17.185416], [5.318277, 7.036263, 17.119749], [2.852913, 1.427963, 17.250263], [11.334481, 1.235224, 17.235062], [12.603606, 5.724212, 19.068912], [6.76807, 5.689077, 19.275008], [9.750838, 2.848752, 19.198409], [4.037499, 2.809036, 19.300611], [3.892743, 5.73413, 19.208962], [0.093647, 0.219642, 0.020963], [8.839384, 0.186563, 0.024531], [8.848461, 3.131739, 0.028244], [5.390478, 4.254002, 21.279487], [2.998435, 6.004864, 0.062404], [1.581172, 1.653975, 2.0915], [10.31986, 1.616213, 2.07514], [10.273272, 4.575448, 2.121399], [4.482089, 4.501913, 2.127999], [7.379621, 1.635048, 2.03897], [2.982276, 2.996786, 4.300558], [3.010709, 6.009569, 4.098032], [11.843652, 6.02323, 4.178418], [8.768265, 0.210872, 4.062569], [8.869265, 2.993388, 4.046632], [4.169872, 6.997015, 14.582898], [9.560916, -0.383025, 14.796848], [8.831859, 3.522886, 14.651844], [11.153047, 1.912354, 14.611523], [4.68035, 2.965081, 14.799157], [9.123951, 1.536881, 12.621593], [2.752138, 2.720066, 12.645558], [10.849316, 3.903381, 12.590854], [4.523463, 5.000445, 12.656106], [12.605107, 6.230501, 12.65672], [11.173012, 1.866021, 10.601228], [4.785751, 3.022592, 10.585199], [4.206695, 7.079485, 10.617953], [9.421173, -0.466608, 10.589016], [8.829126, 3.594532, 10.587748], [4.485277, 5.099729, 8.509889], [1.006335, 0.385477, 8.564982], [9.124169, 1.57104, 8.541849], [2.748517, 2.76592, 8.597542], [10.920966, 3.891855, 8.555576], [9.485166, -0.53644, 6.540593], [8.885693, 3.693117, 6.620463], [2.387831, 4.763386, 6.482943], [4.735027, 3.051265, 6.567051], [4.281733, 7.161619, 6.335842], [5.631217, 1.306962, 17.026549], [10.594954, 7.816032, 16.792921], [8.610849, 1.714527, 16.916276], [8.173064, 4.45262, 17.15142], [8.017809, 7.198827, 17.282263], [6.903161, 2.777484, 19.178625], [9.652588, -0.108997, 19.073923], [6.802968, 8.616661, 19.324836], [9.771005, 5.759842, 19.093273], [6.775078, -0.062515, 19.2633], [5.965365, 3.095968, 0.036478], [5.951318, 5.961178, 0.07047], [3.075163, 0.196545, 0.116704], [11.179842, 7.148515, 21.201242], [5.97338, 0.17591, 0.040728], [7.404202, 4.545859, 2.105757], [7.445959, 7.401672, 2.080346], [4.500857, 1.667596, 2.132226], [7.382502, -1.305539, 2.123936], [4.447907, 7.443419, 2.03517], [8.788924, 5.891632, 4.316379], [5.917548, 0.199796, 4.105472], [6.044215, 3.122116, 4.182306], [5.863611, 6.025647, 4.056153], [3.060256, 0.099862, 4.020369], [7.08893, 1.248224, 14.640191], [6.567228, 5.382184, 14.865284], [3.070562, 0.584502, 14.655543], [8.285497, 7.712846, 14.633823], [10.414997, 5.864353, 14.684203], [6.235166, 7.333255, 12.628044], [8.504999, 5.610812, 12.634385], [5.060188, 1.008542, 12.628715], [7.413492, -0.778256, 12.645718], [6.781838, 3.316964, 12.690429], [5.361207, -1.032091, 10.603026], [10.582196, 5.935056, 10.592437], [7.103131, 1.278584, 10.613408], [6.507522, 5.329736, 10.579234], [3.040325, 0.695513, 10.595774], [7.392231, -0.703727, 8.517241], [6.80608, 3.284255, 8.552166], [6.216694, 7.376353, 8.539352], [8.549938, 5.67352, 8.600378], [5.114375, 0.983671, 8.543902], [6.57813, 5.268455, 6.533883], [3.077434, 0.781822, 6.605927], [5.293856, -1.046589, 6.487459], [10.549414, 5.956835, 6.575187], [7.191283, 1.357318, 6.336365], [12.428642, 6.076902, 16.303133]]}, "relaxed_by_dft_angstrom": {"symbols": ["Ag", "Ag", "Ag", "Ag", "Ag", "Ag", "Ag", "Ag", "Ag", "Ag", "Ag", "Ag", "Ag", "Ag", "Ag", "Ag", "Ag", "Ag", "Ag", "Ag", "Ag", "Ag", "Ag", "Ag", "Ag", "Ag", "Ag", "Ag", "Ag", "Ag", "Ag", "Ag", "Ag", "Ag", "Ag", "Ag", "Ag", "Ag", "Ag", "Ag", "Ag", "Ag", "Ag", "Ag", "Ag", "Ag", "Ag", "Ag", "Ag", "Ag", "Ag", "Ag", "Ag", "Ag", "Ag", "Ag", "Ag", "Ag", "Ag", "Ag", "Ag", "Ag", "Ag", "Ag", "Ag", "Ag", "Ag", "Ag", "Ag", "Ag", "Ag", "Ag", "Ag", "Ag", "Ag", "Ag", "Ag", "Ag", "Ag", "Ag", "Ag", "Ag", "Ag", "Ag", "Ag", "Ag", "Ag", "Ag", "Ag", "Ag", "Ag", "Ag", "Ag", "Ag", "Ag", "Ag", "Ag", "Ag", "Ag", "Ag", "Ga"], "cell": [[8.707596, -2.902532, 0.0], [2.902532, 8.707596, 0.0], [2.322026, 1.161013, 21.199068]], "positions": [[10.952467, 3.965462, 16.856983], [5.39965, 4.198684, 17.185416], [5.318277, 7.036263, 17.119749], [2.852913, 1.427963, 17.250263], [11.334481, 1.235224, 17.235062], [12.603606, 5.724212, 19.068912], [6.76807, 5.689077, 19.275008], [9.750838, 2.848752, 19.198409], [4.037499, 2.809036, 19.300611], [3.892743, 5.73413, 19.208962], [0.093647, 0.219642, 0.020963], [8.839384, 0.186563, 0.024531], [8.848461, 3.131739, 0.028244], [5.390478, 4.254002, 21.279487], [2.998435, 6.004864, 0.062404], [1.581172, 1.653975, 2.0915], [10.31986, 1.616213, 2.07514], [10.273272, 4.575448, 2.121399], [4.482089, 4.501913, 2.127999], [7.379621, 1.635048, 2.03897], [2.982276, 2.996786, 4.300558], [3.010709, 6.009569, 4.098032], [11.843652, 6.02323, 4.178418], [8.768265, 0.210872, 4.062569], [8.869265, 2.993388, 4.046632], [4.169872, 6.997015, 14.582898], [9.560916, -0.383025, 14.796848], [8.831859, 3.522886, 14.651844], [11.153047, 1.912354, 14.611523], [4.68035, 2.965081, 14.799157], [9.123951, 1.536881, 12.621593], [2.752138, 2.720066, 12.645558], [10.849316, 3.903381, 12.590854], [4.523463, 5.000445, 12.656106], [12.605107, 6.230501, 12.65672], [11.173012, 1.866021, 10.601228], [4.785751, 3.022592, 10.585199], [4.206695, 7.079485, 10.617953], [9.421173, -0.466608, 10.589016], [8.829126, 3.594532, 10.587748], [4.485277, 5.099729, 8.509889], [1.006335, 0.385477, 8.564982], [9.124169, 1.57104, 8.541849], [2.748517, 2.76592, 8.597542], [10.920966, 3.891855, 8.555576], [9.485166, -0.53644, 6.540593], [8.885693, 3.693117, 6.620463], [2.387831, 4.763386, 6.482943], [4.735027, 3.051265, 6.567051], [4.281733, 7.161619, 6.335842], [5.631217, 1.306962, 17.026549], [10.594954, 7.816032, 16.792921], [8.610849, 1.714527, 16.916276], [8.173064, 4.45262, 17.15142], [8.017809, 7.198827, 17.282263], [6.903161, 2.777484, 19.178625], [9.652588, -0.108997, 19.073923], [6.802968, 8.616661, 19.324836], [9.771005, 5.759842, 19.093273], [6.775078, -0.062515, 19.2633], [5.965365, 3.095968, 0.036478], [5.951318, 5.961178, 0.07047], [3.075163, 0.196545, 0.116704], [11.179842, 7.148515, 21.201242], [5.97338, 0.17591, 0.040728], [7.404202, 4.545859, 2.105757], [7.445959, 7.401672, 2.080346], [4.500857, 1.667596, 2.132226], [7.382502, -1.305539, 2.123936], [4.447907, 7.443419, 2.03517], [8.788924, 5.891632, 4.316379], [5.917548, 0.199796, 4.105472], [6.044215, 3.122116, 4.182306], [5.863611, 6.025647, 4.056153], [3.060256, 0.099862, 4.020369], [7.08893, 1.248224, 14.640191], [6.567228, 5.382184, 14.865284], [3.070562, 0.584502, 14.655543], [8.285497, 7.712846, 14.633823], [10.414997, 5.864353, 14.684203], [6.235166, 7.333255, 12.628044], [8.504999, 5.610812, 12.634385], [5.060188, 1.008542, 12.628715], [7.413492, -0.778256, 12.645718], [6.781838, 3.316964, 12.690429], [5.361207, -1.032091, 10.603026], [10.582196, 5.935056, 10.592437], [7.103131, 1.278584, 10.613408], [6.507522, 5.329736, 10.579234], [3.040325, 0.695513, 10.595774], [7.392231, -0.703727, 8.517241], [6.80608, 3.284255, 8.552166], [6.216694, 7.376353, 8.539352], [8.549938, 5.67352, 8.600378], [5.114375, 0.983671, 8.543902], [6.57813, 5.268455, 6.533883], [3.077434, 0.781822, 6.605927], [5.293856, -1.046589, 6.487459], [10.549414, 5.956835, 6.575187], [7.191283, 1.357318, 6.336365], [12.428642, 6.076902, 16.303133]]}}, {"cell": "Σ5(100) twist boundary with one Ga", "site": "in place of one Ag, 0.0 Å from site 3, with like sites only 2.85 Å apart, 12 neighbours at 2.79–3.04 Å and the next at 4.05", "energy_from_the_grain_eV": -0.011, "k_mesh": [4, 4, 2], "energy_eV": -756575.3311933589, "stress_GPa": [[1.1935, -0.0215, 0.0045], [-0.0215, 1.2554, 0.0029], [0.0045, 0.0029, 0.3734]], "total_site_moment_bohr_magnetons": 0.0, "start_made_by": "relaxation in the learned potential PET-OMat", "start_angstrom": {"symbols": ["Ag", "Ag", "Ag", "Ag", "Ag", "Ag", "Ag", "Ag", "Ag", "Ag", "Ag", "Ag", "Ag", "Ag", "Ag", "Ag", "Ag", "Ag", "Ag", "Ag", "Ag", "Ag", "Ag", "Ag", "Ag", "Ag", "Ag", "Ag", "Ag", "Ag", "Ag", "Ag", "Ag", "Ag", "Ag", "Ag", "Ag", "Ag", "Ag", "Ag", "Ag", "Ag", "Ga", "Ag", "Ag", "Ag", "Ag", "Ag", "Ag", "Ag", "Ag", "Ag", "Ag", "Ag", "Ag", "Ag", "Ag", "Ag", "Ag", "Ag", "Ag", "Ag", "Ag", "Ag", "Ag", "Ag", "Ag", "Ag", "Ag", "Ag", "Ag", "Ag", "Ag", "Ag", "Ag", "Ag", "Ag", "Ag", "Ag", "Ag", "Ag", "Ag", "Ag", "Ag", "Ag", "Ag", "Ag", "Ag", "Ag", "Ag", "Ag", "Ag", "Ag", "Ag", "Ag", "Ag", "Ag", "Ag", "Ag", "Ag"], "cell": [[8.707596, -2.902532, 0.0], [2.902532, 8.707596, 0.0], [2.322026, 1.161013, 21.199068]], "positions": [[11.023313, 4.086753, 16.883132], [5.207554, 4.166884, 17.156073], [5.298543, 7.005252, 17.153777], [2.242089, 1.177712, 17.159543], [11.033651, 1.111115, 17.16113], [12.457874, 5.509048, 19.143381], [6.668829, 5.542914, 19.214333], [9.590533, 2.66602, 19.156066], [3.798215, 2.615642, 19.145279], [3.735235, 5.561424, 19.143471], [-0.006668, 0.023048, 0.017426], [8.711789, 0.022189, 0.017006], [8.707393, 2.931049, 0.033069], [5.211882, 4.083952, 21.200857], [2.885349, 5.830533, 0.016276], [1.461077, 1.504834, 2.088577], [10.185499, 1.454951, 2.0885], [10.123919, 4.397063, 2.091798], [4.325668, 4.349234, 2.081629], [7.248512, 1.472345, 2.016456], [2.890766, 2.92608, 4.352322], [2.878986, 5.900208, 4.092565], [11.679248, 5.840055, 4.078336], [8.62064, 0.010701, 4.070711], [8.708848, 2.848668, 4.071758], [4.291057, 7.325365, 14.661439], [9.574216, -0.272642, 14.942809], [9.045364, 3.737486, 14.670411], [11.370265, 2.104662, 14.667108], [4.869408, 3.152936, 14.666841], [9.283409, 1.719656, 12.698205], [2.86284, 2.92109, 12.670833], [11.018552, 4.082567, 12.607729], [4.674402, 5.234853, 12.679917], [12.766926, 6.44284, 12.680374], [11.309246, 2.045017, 10.608663], [4.93585, 3.217593, 10.608812], [4.356224, 7.269302, 10.63099], [9.562665, -0.266991, 10.590007], [8.993063, 3.773389, 10.600195], [4.656546, 5.272855, 8.544924], [1.150164, 0.543583, 8.543615], [9.239675, 1.76109, 8.540981], [2.888415, 2.920083, 8.616861], [11.058173, 4.070219, 8.559258], [9.614133, -0.328454, 6.565837], [9.0485, 3.832714, 6.574425], [2.518051, 4.888466, 6.587577], [4.861409, 3.267257, 6.560794], [4.339542, 7.262443, 6.292079], [5.218377, 1.183869, 16.88314], [11.014196, 7.068103, 17.156794], [8.200827, 1.198608, 17.157894], [8.044821, 4.078379, 17.162211], [8.132661, 6.914629, 17.159963], [6.651239, 2.605691, 19.145006], [9.572334, -0.263351, 19.215519], [6.688654, 8.47157, 19.153459], [9.603222, 5.51748, 19.144945], [6.63803, -0.245001, 19.144387], [5.796715, 2.92714, 0.017302], [5.807682, 5.827493, 0.016494], [2.900292, 0.027092, 0.03416], [11.017487, 6.985485, 21.20107], [5.787273, 0.025684, 0.018256], [7.265923, 4.40846, 2.087019], [7.27966, 7.257732, 2.087288], [4.314106, 1.49875, 2.088961], [7.229821, -1.459271, 2.078104], [4.340999, 7.273444, 2.020796], [8.700391, 5.82227, 4.349532], [5.783887, 0.098799, 4.068186], [5.873606, 2.938204, 4.072354], [5.715397, 5.815322, 4.076619], [2.902364, -0.058285, 4.070809], [7.191068, 1.521312, 14.667309], [6.671916, 5.532994, 14.940434], [3.24006, 0.829417, 14.665374], [8.464219, 7.906656, 14.664325], [10.67731, 6.057074, 14.666782], [6.381057, 7.524362, 12.678576], [8.669407, 5.821931, 12.669241], [5.218424, 1.180166, 12.609603], [7.575556, -0.567576, 12.680065], [6.964994, 3.537492, 12.681393], [5.512248, -0.848194, 10.612707], [10.739327, 6.127302, 10.608033], [7.266378, 1.474628, 10.623498], [6.670997, 5.523502, 10.594655], [3.17664, 0.878017, 10.615783], [7.551419, -0.49045, 8.533292], [6.979263, 3.431527, 8.533605], [6.34354, 7.564881, 8.543745], [8.705628, 5.841475, 8.615765], [5.228967, 1.173087, 8.553854], [6.731839, 5.467117, 6.561316], [3.229575, 0.9441, 6.557719], [5.447715, -0.90615, 6.557091], [10.670873, 6.164938, 6.567862], [7.232854, 1.469037, 6.271052]]}, "relaxed_by_dft_angstrom": {"symbols": ["Ag", "Ag", "Ag", "Ag", "Ag", "Ag", "Ag", "Ag", "Ag", "Ag", "Ag", "Ag", "Ag", "Ag", "Ag", "Ag", "Ag", "Ag", "Ag", "Ag", "Ag", "Ag", "Ag", "Ag", "Ag", "Ag", "Ag", "Ag", "Ag", "Ag", "Ag", "Ag", "Ag", "Ag", "Ag", "Ag", "Ag", "Ag", "Ag", "Ag", "Ag", "Ag", "Ga", "Ag", "Ag", "Ag", "Ag", "Ag", "Ag", "Ag", "Ag", "Ag", "Ag", "Ag", "Ag", "Ag", "Ag", "Ag", "Ag", "Ag", "Ag", "Ag", "Ag", "Ag", "Ag", "Ag", "Ag", "Ag", "Ag", "Ag", "Ag", "Ag", "Ag", "Ag", "Ag", "Ag", "Ag", "Ag", "Ag", "Ag", "Ag", "Ag", "Ag", "Ag", "Ag", "Ag", "Ag", "Ag", "Ag", "Ag", "Ag", "Ag", "Ag", "Ag", "Ag", "Ag", "Ag", "Ag", "Ag", "Ag"], "cell": [[8.707596, -2.902532, 0.0], [2.902532, 8.707596, 0.0], [2.322026, 1.161013, 21.199068]], "positions": [[11.023313, 4.086753, 16.883132], [5.207554, 4.166884, 17.156073], [5.298543, 7.005252, 17.153777], [2.242089, 1.177712, 17.159543], [11.033651, 1.111115, 17.16113], [12.457874, 5.509048, 19.143381], [6.668829, 5.542914, 19.214333], [9.590533, 2.66602, 19.156066], [3.798215, 2.615642, 19.145279], [3.735235, 5.561424, 19.143471], [-0.006668, 0.023048, 0.017426], [8.711789, 0.022189, 0.017006], [8.707393, 2.931049, 0.033069], [5.211882, 4.083952, 21.200857], [2.885349, 5.830533, 0.016276], [1.461077, 1.504834, 2.088577], [10.185499, 1.454951, 2.0885], [10.123919, 4.397063, 2.091798], [4.325668, 4.349234, 2.081629], [7.248512, 1.472345, 2.016456], [2.890766, 2.92608, 4.352322], [2.878986, 5.900208, 4.092565], [11.679248, 5.840055, 4.078336], [8.62064, 0.010701, 4.070711], [8.708848, 2.848668, 4.071758], [4.291057, 7.325365, 14.661439], [9.574216, -0.272642, 14.942809], [9.045364, 3.737486, 14.670411], [11.370265, 2.104662, 14.667108], [4.869408, 3.152936, 14.666841], [9.283409, 1.719656, 12.698205], [2.86284, 2.92109, 12.670833], [11.018552, 4.082567, 12.607729], [4.674402, 5.234853, 12.679917], [12.766926, 6.44284, 12.680374], [11.309246, 2.045017, 10.608663], [4.93585, 3.217593, 10.608812], [4.356224, 7.269302, 10.63099], [9.562665, -0.266991, 10.590007], [8.993063, 3.773389, 10.600195], [4.656546, 5.272855, 8.544924], [1.150164, 0.543583, 8.543615], [9.239675, 1.76109, 8.540981], [2.888415, 2.920083, 8.616861], [11.058173, 4.070219, 8.559258], [9.614133, -0.328454, 6.565837], [9.0485, 3.832714, 6.574425], [2.518051, 4.888466, 6.587577], [4.861409, 3.267257, 6.560794], [4.339542, 7.262443, 6.292079], [5.218377, 1.183869, 16.88314], [11.014196, 7.068103, 17.156794], [8.200827, 1.198608, 17.157894], [8.044821, 4.078379, 17.162211], [8.132661, 6.914629, 17.159963], [6.651239, 2.605691, 19.145006], [9.572334, -0.263351, 19.215519], [6.688654, 8.47157, 19.153459], [9.603222, 5.51748, 19.144945], [6.63803, -0.245001, 19.144387], [5.796715, 2.92714, 0.017302], [5.807682, 5.827493, 0.016494], [2.900292, 0.027092, 0.03416], [11.017487, 6.985485, 21.20107], [5.787273, 0.025684, 0.018256], [7.265923, 4.40846, 2.087019], [7.27966, 7.257732, 2.087288], [4.314106, 1.49875, 2.088961], [7.229821, -1.459271, 2.078104], [4.340999, 7.273444, 2.020796], [8.700391, 5.82227, 4.349532], [5.783887, 0.098799, 4.068186], [5.873606, 2.938204, 4.072354], [5.715397, 5.815322, 4.076619], [2.902364, -0.058285, 4.070809], [7.191068, 1.521312, 14.667309], [6.671916, 5.532994, 14.940434], [3.24006, 0.829417, 14.665374], [8.464219, 7.906656, 14.664325], [10.67731, 6.057074, 14.666782], [6.381057, 7.524362, 12.678576], [8.669407, 5.821931, 12.669241], [5.218424, 1.180166, 12.609603], [7.575556, -0.567576, 12.680065], [6.964994, 3.537492, 12.681393], [5.512248, -0.848194, 10.612707], [10.739327, 6.127302, 10.608033], [7.266378, 1.474628, 10.623498], [6.670997, 5.523502, 10.594655], [3.17664, 0.878017, 10.615783], [7.551419, -0.49045, 8.533292], [6.979263, 3.431527, 8.533605], [6.34354, 7.564881, 8.543745], [8.705628, 5.841475, 8.615765], [5.228967, 1.173087, 8.553854], [6.731839, 5.467117, 6.561316], [3.229575, 0.9441, 6.557719], [5.447715, -0.90615, 6.557091], [10.670873, 6.164938, 6.567862], [7.232854, 1.469037, 6.271052]]}}], "run_times": ["r²SCAN equation of state in the DFT code (1 atoms): 14 s on 16 vCPUs (Intel Xeon).", "vibrations with the learned potential PET-OMat (108 atoms): 63 s on 16 vCPUs (Intel Xeon).", "search for sites, and vibrations, with the learned potential PET-OMat, 4 runs (88 to 108 atoms): 97 to 187 s each on 16 vCPUs (Intel Xeon).", "r²SCAN relaxation, 15 runs (88 to 108 atoms): 112 to 943 s each on 16 vCPUs (AMD EPYC, Intel Xeon).", "search for the boundary's structure with the learned potential PET-OMat, 3 runs (88 to 100 atoms): 48 to 56 s each on 16 vCPUs (Intel Xeon)."]}